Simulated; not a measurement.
{"material": "Co in W at 900 K", "family": "solutes at the grain boundaries of liners, plugs and other chip metals", "design": {"metal": "W", "solute": "Co", "kelvin": 900}, "subject": "A solute's segregation to high-angle grain boundaries of a metal", "method": "The DFT code: r²SCAN with PAW at 420 eV and Gaussian smearing of 0.2 eV, extrapolated to none, with spin where the host is Co, and a starting spin on solutes that may keep one. One solute lies in a crystal of 96 to 128 atoms, or at one of three high-angle boundaries in a periodic bicrystal of 80 to 112. The learned potential PET-OMat (or PET-MAD, for Ti, and for O and F in Co, Mo and W) picks up to four sites at each, and DFT relaxes them. The boundaries' widths, the harmonic vibrations and the thermal expansion come from such a potential. White and Coghlan's isotherm combines the sites. Each energy is corrected, from DFT's stress, for the strain that the cell would release if the grain could swell or the boundary widen. The boundary's stiffness is the potential's.", "check_against_measurements": {"summary": "No usable free energy of one solute was found measured in any of these metals, so the checks are on others. On fourteen pairs in Cu, Ni, Al, Pt and Nb, the change between two solutes was 0.28 eV off, against 0.46 for predicting no change, and on ten in Fe it was 0.55 against 0.35, mostly since P and S were 1.1 and 0.7 eV too strong, with nearly every large change in the right direction. The measured values were about 0.6 of ours, so the error grows with the strength. Four pairs in hcp metals were checked, which is too few for a verdict. Ca and Y in Mg (−0.37 and −0.25 eV) were near the −0.32 and −0.27 that we derived from single boundaries' profiles (Mouhib 2024, whose own value from the peak is about −0.16, and Robson 2016). Co and Cr in Zr were too strong by 1.2 and 0.5 eV, against tracer diffusion's −0.07 and 0 (Corvalán Moya 2007), and the cause is unchecked. In an as-grown Ru film, which needn't be at equilibrium, one impurity that segregates in our calculation wasn't enriched at the boundaries (Wang and co-workers). Nothing checks the deepest site or the added volume, and the clean boundaries' energies, which the reports print, failed a check against hot metals, by threefold in W and Mo.", "properties": {"free energy of segregation to the boundaries": {"bar": "unchecked", "least_change_taken_as_resolved": "0.7 eV"}}, "failed": {"a clean boundary's energy": "an error in a change of 0.60 in the logarithm, against a bar of 0.30 and 0.50 for predicting no change"}}, "limits": "Three ordered boundaries stand for a polycrystal's. The sites fill independently, so solutes neither attract nor repel one another, beyond their own images 5 to 10 Å away. Whether the solute would dissolve or precipitate isn't tested. A site is set aside if the boundary rebuilds around it and stays so without the solute. In the small cell one grain can slide about 1 Å towards a solute. Such sites are kept, and their number is rough. A solute with no preference comes out near −0.05 eV, since the sites that are counted can make several monolayers. The boundaries in Ti, hcp Co and Au include twins or other boundaries of low energy, since some that are more general rebuild in the potential. r²SCAN in the DFT code gives hcp Co a fault of −75 mJ/m², against a measured 27 (Korner 1983), and magnetises Pd, which is held nonmagnetic here. The causes are unchecked. A solute with spin starts from one state in each cell, and no lower one is sought. In test cells of non-magnetic metals, of which only Cu's had a grain boundary, other starts lowered none by more than 0.13 eV, except Co in Au (0.7 eV). At the twist boundaries of Ti and hcp Co, the k-mesh lacks some of the cell's symmetry along its long axis, which the DFT code may warn of. The effect wasn't measured.", "values": [{"property": "volume that one dissolved atom adds", "value": -3.483, "unit": "Å³"}, {"property": "free energy of segregation to the boundaries", "value": -1.269, "unit": "eV"}, {"property": "segregation energy at the deepest site that was calculated", "value": -1.791, "unit": "eV"}], "free_energy_of_segregation_eV_by_kelvin": {"400": -1.401, "500": -1.375, "600": -1.348, "700": -1.322, "800": -1.296, "900": -1.269}, "report": "W is bcc here, with a = 3.169 Å and a bulk modulus of 320 GPa.\nIn the grain, Co (in place of one W, 14 neighbours at 2.74–3.14 Å and the next at 4.48, +2.0 µB) changes the volume by -3.48 Å³, or -22% of one W atom's. The learned potential PET-OMat relaxed that cell, and r²SCAN relaxed it further.\nThe energy to move one Co from the grain to each site, without vibrations, so that a negative one attracts it. The learned potential PET-OMat picked and first relaxed these sites, and r²SCAN in the DFT code relaxed them further wherever its forces asked for that. A site's number names a place in that clean boundary, and is the same for every solute in this metal. Its count can take in other sites that are nearly alike.\n  Σ3(111) tilt, clean 2.58 J/m² at 0 K:\n    -1.58 eV, counted as 5.7 sites/nm² (interstitial, 11 neighbours at 2.25–2.88 Å and the next at 3.94)\n    -1.31 eV, counted as 11.5 sites/nm² (in place of one W, 0.1 Å from site 1, with like sites only 2.49 Å apart, 11 neighbours at 2.41–2.94 Å and the next at 4.20, +1.3 µB)\n  Σ5(310) tilt, clean 2.38 J/m² at 0 K:\n    -0.87 eV, counted as 6.3 sites/nm² (interstitial, 9 neighbours at 2.29–2.88 Å and the next at 3.79)\n    -0.64 eV, counted as 12.6 sites/nm² (in place of one W, 0.2 Å from site 1, with like sites only 2.57 Å apart, 12 neighbours at 2.51–3.31 Å and the next at 3.68, +1.6 µB)\n  Σ5(210) tilt, clean 2.93 J/m² at 0 K:\n    -1.79 eV, counted as 4.5 sites/nm² (interstitial, 10 neighbours at 2.38–3.02 Å and the next at 3.98)\n    -1.47 eV, counted as 4.5 sites/nm² (in place of one W, 0.3 Å from site 2, 12 neighbours at 2.48–3.23 Å and the next at 4.19, +1.3 µB)\n    -1.00 eV, counted as 4.5 sites/nm² (in place of one W, 0.2 Å from site 4, 12 neighbours at 2.46–3.21 Å and the next at 4.11, +1.4 µB)\n    Sites set aside, since the metal stayed rebuilt in the potential once the solute was gone: 2.\nTo the three boundaries together, at 900 K and a quarter of a monolayer, the free energy of segregation is -1.27 eV. It would be -1.43 without the vibrations and thermal expansion, which are the learned potential's, on the structures that it relaxed.", "cells": [{"cell": "clean grain", "k_mesh": [6, 6, 6], "energy_eV": -1330853.9643856292, "stress_GPa": [[0.0317, 0.0, -0.0], [0.0, 0.0317, 0.0], [-0.0, 0.0, 0.0317]], "total_site_moment_bohr_magnetons": 0.0, "start_made_by": "the ideal lattice", "start_angstrom": {"symbols": ["W", "W", "W", "W", "W", "W", "W", "W", "W", "W", "W", "W", "W", "W", "W", "W", "W", "W", "W", "W", "W", "W", "W", "W", "W", "W", "W", "W", "W", "W", "W", "W", "W", "W", "W", "W", "W", "W", "W", "W", "W", "W", "W", "W", "W", "W", "W", "W", "W", "W", "W", "W", "W", "W", "W", "W", "W", "W", "W", "W", "W", "W", "W", "W", "W", "W", "W", "W", "W", "W", "W", "W", "W", "W", "W", "W", "W", "W", "W", "W", "W", "W", "W", "W", "W", "W", "W", "W", "W", "W", "W", "W", "W", "W", "W", "W", "W", "W", "W", "W", "W", "W", "W", "W", "W", "W", "W", "W", "W", "W", "W", "W", "W", "W", "W", "W", "W", "W", "W", "W", "W", "W", "W", "W", "W", "W", "W", "W"], "cell": [[12.6752, 0.0, 0.0], [0.0, 12.6752, 0.0], [0.0, 0.0, 12.6752]], "positions": [[0.0, 0.0, 0.0], [1.5844, 1.5844, 1.5844], [0.0, 0.0, 3.1688], [1.5844, 1.5844, 4.7532], [0.0, 0.0, 6.3376], [1.5844, 1.5844, 7.922], [0.0, 0.0, 9.5064], [1.5844, 1.5844, 11.0908], [0.0, 3.1688, 0.0], [1.5844, 4.7532, 1.5844], [0.0, 3.1688, 3.1688], [1.5844, 4.7532, 4.7532], [0.0, 3.1688, 6.3376], [1.5844, 4.7532, 7.922], [0.0, 3.1688, 9.5064], [1.5844, 4.7532, 11.0908], [0.0, 6.3376, 0.0], [1.5844, 7.922, 1.5844], [0.0, 6.3376, 3.1688], [1.5844, 7.922, 4.7532], [0.0, 6.3376, 6.3376], [1.5844, 7.922, 7.922], [0.0, 6.3376, 9.5064], [1.5844, 7.922, 11.0908], [0.0, 9.5064, 0.0], [1.5844, 11.0908, 1.5844], [0.0, 9.5064, 3.1688], [1.5844, 11.0908, 4.7532], [0.0, 9.5064, 6.3376], [1.5844, 11.0908, 7.922], [0.0, 9.5064, 9.5064], [1.5844, 11.0908, 11.0908], [3.1688, 0.0, 0.0], [4.7532, 1.5844, 1.5844], [3.1688, 0.0, 3.1688], [4.7532, 1.5844, 4.7532], [3.1688, 0.0, 6.3376], [4.7532, 1.5844, 7.922], [3.1688, 0.0, 9.5064], [4.7532, 1.5844, 11.0908], [3.1688, 3.1688, 0.0], [4.7532, 4.7532, 1.5844], [3.1688, 3.1688, 3.1688], [4.7532, 4.7532, 4.7532], [3.1688, 3.1688, 6.3376], [4.7532, 4.7532, 7.922], [3.1688, 3.1688, 9.5064], [4.7532, 4.7532, 11.0908], [3.1688, 6.3376, 0.0], [4.7532, 7.922, 1.5844], [3.1688, 6.3376, 3.1688], [4.7532, 7.922, 4.7532], [3.1688, 6.3376, 6.3376], [4.7532, 7.922, 7.922], [3.1688, 6.3376, 9.5064], [4.7532, 7.922, 11.0908], [3.1688, 9.5064, 0.0], [4.7532, 11.0908, 1.5844], [3.1688, 9.5064, 3.1688], [4.7532, 11.0908, 4.7532], [3.1688, 9.5064, 6.3376], [4.7532, 11.0908, 7.922], [3.1688, 9.5064, 9.5064], [4.7532, 11.0908, 11.0908], [6.3376, 0.0, 0.0], [7.922, 1.5844, 1.5844], [6.3376, 0.0, 3.1688], [7.922, 1.5844, 4.7532], [6.3376, 0.0, 6.3376], [7.922, 1.5844, 7.922], [6.3376, 0.0, 9.5064], [7.922, 1.5844, 11.0908], [6.3376, 3.1688, 0.0], [7.922, 4.7532, 1.5844], [6.3376, 3.1688, 3.1688], [7.922, 4.7532, 4.7532], [6.3376, 3.1688, 6.3376], [7.922, 4.7532, 7.922], [6.3376, 3.1688, 9.5064], [7.922, 4.7532, 11.0908], [6.3376, 6.3376, 0.0], [7.922, 7.922, 1.5844], [6.3376, 6.3376, 3.1688], [7.922, 7.922, 4.7532], [6.3376, 6.3376, 6.3376], [7.922, 7.922, 7.922], [6.3376, 6.3376, 9.5064], [7.922, 7.922, 11.0908], [6.3376, 9.5064, 0.0], [7.922, 11.0908, 1.5844], [6.3376, 9.5064, 3.1688], [7.922, 11.0908, 4.7532], [6.3376, 9.5064, 6.3376], [7.922, 11.0908, 7.922], [6.3376, 9.5064, 9.5064], [7.922, 11.0908, 11.0908], [9.5064, 0.0, 0.0], [11.0908, 1.5844, 1.5844], [9.5064, 0.0, 3.1688], [11.0908, 1.5844, 4.7532], [9.5064, 0.0, 6.3376], [11.0908, 1.5844, 7.922], [9.5064, 0.0, 9.5064], [11.0908, 1.5844, 11.0908], [9.5064, 3.1688, 0.0], [11.0908, 4.7532, 1.5844], [9.5064, 3.1688, 3.1688], [11.0908, 4.7532, 4.7532], [9.5064, 3.1688, 6.3376], [11.0908, 4.7532, 7.922], [9.5064, 3.1688, 9.5064], [11.0908, 4.7532, 11.0908], [9.5064, 6.3376, 0.0], [11.0908, 7.922, 1.5844], [9.5064, 6.3376, 3.1688], [11.0908, 7.922, 4.7532], [9.5064, 6.3376, 6.3376], [11.0908, 7.922, 7.922], [9.5064, 6.3376, 9.5064], [11.0908, 7.922, 11.0908], [9.5064, 9.5064, 0.0], [11.0908, 11.0908, 1.5844], [9.5064, 9.5064, 3.1688], [11.0908, 11.0908, 4.7532], [9.5064, 9.5064, 6.3376], [11.0908, 11.0908, 7.922], [9.5064, 9.5064, 9.5064], [11.0908, 11.0908, 11.0908]]}, "relaxed_by_dft_angstrom": {"symbols": ["W", "W", "W", "W", "W", "W", "W", "W", "W", "W", "W", "W", "W", "W", "W", "W", "W", "W", "W", "W", "W", "W", "W", "W", "W", "W", "W", "W", "W", "W", "W", "W", "W", "W", "W", "W", "W", "W", "W", "W", "W", "W", "W", "W", "W", "W", "W", "W", "W", "W", "W", "W", "W", "W", "W", "W", "W", "W", "W", "W", "W", "W", "W", "W", "W", "W", "W", "W", "W", "W", "W", "W", "W", "W", "W", "W", "W", "W", "W", "W", "W", "W", "W", "W", "W", "W", "W", "W", "W", "W", "W", "W", "W", "W", "W", "W", "W", "W", "W", "W", "W", "W", "W", "W", "W", "W", "W", "W", "W", "W", "W", "W", "W", "W", "W", "W", "W", "W", "W", "W", "W", "W", "W", "W", "W", "W", "W", "W"], "cell": [[12.6752, 0.0, 0.0], [0.0, 12.6752, 0.0], [0.0, 0.0, 12.6752]], "positions": [[-0.0, -0.0, -0.0], [1.5844, 1.5844, 1.5844], [-0.0, -0.0, 3.1688], [1.5844, 1.5844, 4.7532], [-0.0, -0.0, 6.3376], [1.5844, 1.5844, 7.922], [-0.0, -0.0, 9.5064], [1.5844, 1.5844, 11.0908], [-0.0, 3.1688, -0.0], [1.5844, 4.7532, 1.5844], [-0.0, 3.1688, 3.1688], [1.5844, 4.7532, 4.7532], [-0.0, 3.1688, 6.3376], [1.5844, 4.7532, 7.922], [-0.0, 3.1688, 9.5064], [1.5844, 4.7532, 11.0908], [-0.0, 6.3376, -0.0], [1.5844, 7.922, 1.5844], [-0.0, 6.3376, 3.1688], [1.5844, 7.922, 4.7532], [-0.0, 6.3376, 6.3376], [1.5844, 7.922, 7.922], [-0.0, 6.3376, 9.5064], [1.5844, 7.922, 11.0908], [-0.0, 9.5064, -0.0], [1.5844, 11.0908, 1.5844], [-0.0, 9.5064, 3.1688], [1.5844, 11.0908, 4.7532], [-0.0, 9.5064, 6.3376], [1.5844, 11.0908, 7.922], [-0.0, 9.5064, 9.5064], [1.5844, 11.0908, 11.0908], [3.1688, -0.0, -0.0], [4.7532, 1.5844, 1.5844], [3.1688, -0.0, 3.1688], [4.7532, 1.5844, 4.7532], [3.1688, -0.0, 6.3376], [4.7532, 1.5844, 7.922], [3.1688, -0.0, 9.5064], [4.7532, 1.5844, 11.0908], [3.1688, 3.1688, -0.0], [4.7532, 4.7532, 1.5844], [3.1688, 3.1688, 3.1688], [4.7532, 4.7532, 4.7532], [3.1688, 3.1688, 6.3376], [4.7532, 4.7532, 7.922], [3.1688, 3.1688, 9.5064], [4.7532, 4.7532, 11.0908], [3.1688, 6.3376, -0.0], [4.7532, 7.922, 1.5844], [3.1688, 6.3376, 3.1688], [4.7532, 7.922, 4.7532], [3.1688, 6.3376, 6.3376], [4.7532, 7.922, 7.922], [3.1688, 6.3376, 9.5064], [4.7532, 7.922, 11.0908], [3.1688, 9.5064, -0.0], [4.7532, 11.0908, 1.5844], [3.1688, 9.5064, 3.1688], [4.7532, 11.0908, 4.7532], [3.1688, 9.5064, 6.3376], [4.7532, 11.0908, 7.922], [3.1688, 9.5064, 9.5064], [4.7532, 11.0908, 11.0908], [6.3376, -0.0, -0.0], [7.922, 1.5844, 1.5844], [6.3376, -0.0, 3.1688], [7.922, 1.5844, 4.7532], [6.3376, -0.0, 6.3376], [7.922, 1.5844, 7.922], [6.3376, -0.0, 9.5064], [7.922, 1.5844, 11.0908], [6.3376, 3.1688, -0.0], [7.922, 4.7532, 1.5844], [6.3376, 3.1688, 3.1688], [7.922, 4.7532, 4.7532], [6.3376, 3.1688, 6.3376], [7.922, 4.7532, 7.922], [6.3376, 3.1688, 9.5064], [7.922, 4.7532, 11.0908], [6.3376, 6.3376, -0.0], [7.922, 7.922, 1.5844], [6.3376, 6.3376, 3.1688], [7.922, 7.922, 4.7532], [6.3376, 6.3376, 6.3376], [7.922, 7.922, 7.922], [6.3376, 6.3376, 9.5064], [7.922, 7.922, 11.0908], [6.3376, 9.5064, -0.0], [7.922, 11.0908, 1.5844], [6.3376, 9.5064, 3.1688], [7.922, 11.0908, 4.7532], [6.3376, 9.5064, 6.3376], [7.922, 11.0908, 7.922], [6.3376, 9.5064, 9.5064], [7.922, 11.0908, 11.0908], [9.5064, -0.0, -0.0], [11.0908, 1.5844, 1.5844], [9.5064, -0.0, 3.1688], [11.0908, 1.5844, 4.7532], [9.5064, -0.0, 6.3376], [11.0908, 1.5844, 7.922], [9.5064, -0.0, 9.5064], [11.0908, 1.5844, 11.0908], [9.5064, 3.1688, -0.0], [11.0908, 4.7532, 1.5844], [9.5064, 3.1688, 3.1688], [11.0908, 4.7532, 4.7532], [9.5064, 3.1688, 6.3376], [11.0908, 4.7532, 7.922], [9.5064, 3.1688, 9.5064], [11.0908, 4.7532, 11.0908], [9.5064, 6.3376, -0.0], [11.0908, 7.922, 1.5844], [9.5064, 6.3376, 3.1688], [11.0908, 7.922, 4.7532], [9.5064, 6.3376, 6.3376], [11.0908, 7.922, 7.922], [9.5064, 6.3376, 9.5064], [11.0908, 7.922, 11.0908], [9.5064, 9.5064, -0.0], [11.0908, 11.0908, 1.5844], [9.5064, 9.5064, 3.1688], [11.0908, 11.0908, 4.7532], [9.5064, 9.5064, 6.3376], [11.0908, 11.0908, 7.922], [9.5064, 9.5064, 9.5064], [11.0908, 11.0908, 11.0908]]}}, {"cell": "grain with one Co", "site": "in place of one W, 14 neighbours at 2.74–3.14 Å and the next at 4.48, +2.0 µB", "energy_from_the_grain_eV": 0.0, "dft_version": "0.2.0", "k_mesh": [6, 6, 6], "energy_eV": -1325587.2118901866, "stress_GPa": [[0.5787, -0.0, -0.0], [-0.0, 0.5787, 0.0], [-0.0, 0.0, 0.5787]], "total_site_moment_bohr_magnetons": 2.42, "start_made_by": "relaxation in the learned potential PET-OMat", "start_angstrom": {"symbols": ["Co", "W", "W", "W", "W", "W", "W", "W", "W", "W", "W", "W", "W", "W", "W", "W", "W", "W", "W", "W", "W", "W", "W", "W", "W", "W", "W", "W", "W", "W", "W", "W", "W", "W", "W", "W", "W", "W", "W", "W", "W", "W", "W", "W", "W", "W", "W", "W", "W", "W", "W", "W", "W", "W", "W", "W", "W", "W", "W", "W", "W", "W", "W", "W", "W", "W", "W", "W", "W", "W", "W", "W", "W", "W", "W", "W", "W", "W", "W", "W", "W", "W", "W", "W", "W", "W", "W", "W", "W", "W", "W", "W", "W", "W", "W", "W", "W", "W", "W", "W", "W", "W", "W", "W", "W", "W", "W", "W", "W", "W", "W", "W", "W", "W", "W", "W", "W", "W", "W", "W", "W", "W", "W", "W", "W", "W", "W", "W"], "cell": [[12.6752, 0.0, 0.0], [0.0, 12.6752, 0.0], [0.0, 0.0, 12.6752]], "positions": [[0.000457, 0.001355, 0.004553], [1.57992, 1.580819, 1.584016], [0.000457, 0.001355, 3.142192], [1.582964, 1.583862, 4.755303], [0.000457, 0.001355, 6.342153], [1.582964, 1.583862, 7.929003], [0.000457, 0.001355, 9.542113], [1.57992, 1.580819, 11.10029], [0.000457, 3.138995, 0.004553], [1.582964, 4.752106, 1.58706], [0.000457, 3.165141, 3.168339], [1.583559, 4.752678, 4.755875], [0.000457, 3.167656, 6.342153], [1.583559, 4.752678, 7.928431], [0.000457, 3.165141, 9.515967], [1.582964, 4.752106, 11.097246], [0.000457, 6.338955, 0.004553], [1.582964, 7.925805, 1.58706], [0.000457, 6.338955, 3.170853], [1.583559, 7.925233, 4.755875], [0.000457, 6.338955, 6.342153], [1.583559, 7.925233, 7.928431], [0.000457, 6.338955, 9.513452], [1.582964, 7.925805, 11.097246], [0.000457, 9.538916, 0.004553], [1.57992, 11.097092, 1.584016], [0.000457, 9.512769, 3.168339], [1.582964, 11.094049, 4.755303], [0.000457, 9.510255, 6.342153], [1.582964, 11.094049, 7.929003], [0.000457, 9.512769, 9.515967], [1.57992, 11.097092, 11.10029], [3.138097, 0.001355, 0.004553], [4.751208, 1.583862, 1.58706], [3.164243, 0.001355, 3.168339], [4.751779, 1.584457, 4.755875], [3.166758, 0.001355, 6.342153], [4.751779, 1.584457, 7.928431], [3.164243, 0.001355, 9.515967], [4.751208, 1.583862, 11.097246], [3.164243, 3.165141, 0.004553], [4.751779, 4.752678, 1.587654], [3.167973, 3.168871, 3.172068], [4.752414, 4.753312, 4.75651], [3.167909, 3.168807, 6.342153], [4.752414, 4.753312, 7.927796], [3.167973, 3.168871, 9.512237], [4.751779, 4.752678, 11.096651], [3.166758, 6.338955, 0.004553], [4.751779, 7.925233, 1.587654], [3.167909, 6.338955, 3.172005], [4.752414, 7.924599, 4.75651], [3.169407, 6.338955, 6.342153], [4.752414, 7.924599, 7.927796], [3.167909, 6.338955, 9.512301], [4.751779, 7.925233, 11.096651], [3.164243, 9.512769, 0.004553], [4.751208, 11.094049, 1.58706], [3.167973, 9.50904, 3.172068], [4.751779, 11.093454, 4.755875], [3.167909, 9.509103, 6.342153], [4.751779, 11.093454, 7.928431], [3.167973, 9.50904, 9.512237], [4.751208, 11.094049, 11.097246], [6.338057, 0.001355, 0.004553], [7.924907, 1.583862, 1.58706], [6.338057, 0.001355, 3.170853], [7.924335, 1.584457, 4.755875], [6.338057, 0.001355, 6.342153], [7.924335, 1.584457, 7.928431], [6.338057, 0.001355, 9.513452], [7.924907, 1.583862, 11.097246], [6.338057, 3.167656, 0.004553], [7.924335, 4.752678, 1.587654], [6.338057, 3.168807, 3.172005], [7.9237, 4.753312, 4.75651], [6.338057, 3.170305, 6.342153], [7.9237, 4.753312, 7.927796], [6.338057, 3.168807, 9.512301], [7.924335, 4.752678, 11.096651], [6.338057, 6.338955, 0.004553], [7.924335, 7.925233, 1.587654], [6.338057, 6.338955, 3.173502], [7.9237, 7.924599, 4.75651], [6.338057, 6.338955, 6.342153], [7.9237, 7.924599, 7.927796], [6.338057, 6.338955, 9.510803], [7.924335, 7.925233, 11.096651], [6.338057, 9.510255, 0.004553], [7.924907, 11.094049, 1.58706], [6.338057, 9.509103, 3.172005], [7.924335, 11.093454, 4.755875], [6.338057, 9.507606, 6.342153], [7.924335, 11.093454, 7.928431], [6.338057, 9.509103, 9.512301], [7.924907, 11.094049, 11.097246], [9.538018, 0.001355, 0.004553], [11.096194, 1.580819, 1.584016], [9.511871, 0.001355, 3.168339], [11.09315, 1.583862, 4.755303], [9.509357, 0.001355, 6.342153], [11.09315, 1.583862, 7.929003], [9.511871, 0.001355, 9.515967], [11.096194, 1.580819, 11.10029], [9.511871, 3.165141, 0.004553], [11.09315, 4.752106, 1.58706], [9.508142, 3.168871, 3.172068], [11.092556, 4.752678, 4.755875], [9.508205, 3.168807, 6.342153], [11.092556, 4.752678, 7.928431], [9.508142, 3.168871, 9.512237], [11.09315, 4.752106, 11.097246], [9.509357, 6.338955, 0.004553], [11.09315, 7.925805, 1.58706], [9.508205, 6.338955, 3.172005], [11.092556, 7.925233, 4.755875], [9.506708, 6.338955, 6.342153], [11.092556, 7.925233, 7.928431], [9.508205, 6.338955, 9.512301], [11.09315, 7.925805, 11.097246], [9.511871, 9.512769, 0.004553], [11.096194, 11.097092, 1.584016], [9.508142, 9.50904, 3.172068], [11.09315, 11.094049, 4.755303], [9.508205, 9.509103, 6.342153], [11.09315, 11.094049, 7.929003], [9.508142, 9.50904, 9.512237], [11.096194, 11.097092, 11.10029]]}, "relaxed_by_dft_angstrom": {"symbols": ["Co", "W", "W", "W", "W", "W", "W", "W", "W", "W", "W", "W", "W", "W", "W", "W", "W", "W", "W", "W", "W", "W", "W", "W", "W", "W", "W", "W", "W", "W", "W", "W", "W", "W", "W", "W", "W", "W", "W", "W", "W", "W", "W", "W", "W", "W", "W", "W", "W", "W", "W", "W", "W", "W", "W", "W", "W", "W", "W", "W", "W", "W", "W", "W", "W", "W", "W", "W", "W", "W", "W", "W", "W", "W", "W", "W", "W", "W", "W", "W", "W", "W", "W", "W", "W", "W", "W", "W", "W", "W", "W", "W", "W", "W", "W", "W", "W", "W", "W", "W", "W", "W", "W", "W", "W", "W", "W", "W", "W", "W", "W", "W", "W", "W", "W", "W", "W", "W", "W", "W", "W", "W", "W", "W", "W", "W", "W", "W"], "cell": [[12.6752, 0.0, 0.0], [0.0, 12.6752, 0.0], [0.0, 0.0, 12.6752]], "positions": [[0.000457, 0.001355, 0.004553], [1.58031, 1.581208, 1.584406], [0.000457, 0.001355, 3.143933], [1.584394, 1.585292, 4.757685], [0.000457, 0.001355, 6.342153], [1.584394, 1.585292, 7.926621], [0.000457, 0.001355, 9.540373], [1.58031, 1.581208, 11.0999], [0.000457, 3.140735, 0.004553], [1.584394, 4.754487, 1.58849], [0.000457, 3.166693, 3.16989], [1.583548, 4.753676, 4.756874], [0.000457, 3.169012, 6.342153], [1.583548, 4.753676, 7.927432], [0.000457, 3.166693, 9.514416], [1.584394, 4.754487, 11.095816], [0.000457, 6.338955, 0.004553], [1.584394, 7.923424, 1.58849], [0.000457, 6.338955, 3.17221], [1.583548, 7.924234, 4.756874], [0.000457, 6.338955, 6.342153], [1.583548, 7.924234, 7.927432], [0.000457, 6.338955, 9.512096], [1.584394, 7.923424, 11.095816], [0.000457, 9.537175, 0.004553], [1.58031, 11.096702, 1.584406], [0.000457, 9.511218, 3.16989], [1.584394, 11.092618, 4.757685], [0.000457, 9.508898, 6.342153], [1.584394, 11.092618, 7.926621], [0.000457, 9.511218, 9.514416], [1.58031, 11.096702, 11.0999], [3.139837, 0.001355, 0.004553], [4.753589, 1.585292, 1.58849], [3.165794, 0.001355, 3.16989], [4.752778, 1.584447, 4.756874], [3.168114, 0.001355, 6.342153], [4.752778, 1.584447, 7.927432], [3.165794, 0.001355, 9.514416], [4.753589, 1.585292, 11.095816], [3.165794, 3.166693, 0.004553], [4.752778, 4.753676, 1.587644], [3.168124, 3.169022, 3.17222], [4.752684, 4.753583, 4.75678], [3.168965, 3.169864, 6.342153], [4.752684, 4.753583, 7.927526], [3.168124, 3.169022, 9.512086], [4.752778, 4.753676, 11.096662], [3.168114, 6.338955, 0.004553], [4.752778, 7.924234, 1.587644], [3.168965, 6.338955, 3.173061], [4.752684, 7.924328, 4.75678], [3.168621, 6.338955, 6.342153], [4.752684, 7.924328, 7.927526], [3.168965, 6.338955, 9.511245], [4.752778, 7.924234, 11.096662], [3.165794, 9.511218, 0.004553], [4.753589, 11.092618, 1.58849], [3.168124, 9.508888, 3.17222], [4.752778, 11.093464, 4.756874], [3.168965, 9.508047, 6.342153], [4.752778, 11.093464, 7.927432], [3.168124, 9.508888, 9.512086], [4.753589, 11.092618, 11.095816], [6.338057, 0.001355, 0.004553], [7.922526, 1.585292, 1.58849], [6.338057, 0.001355, 3.17221], [7.923336, 1.584447, 4.756874], [6.338057, 0.001355, 6.342153], [7.923336, 1.584447, 7.927432], [6.338057, 0.001355, 9.512096], [7.922526, 1.585292, 11.095816], [6.338057, 3.169012, 0.004553], [7.923336, 4.753676, 1.587644], [6.338057, 3.169864, 3.173061], [7.92343, 4.753583, 4.75678], [6.338057, 3.169519, 6.342153], [7.92343, 4.753583, 7.927526], [6.338057, 3.169864, 9.511245], [7.923336, 4.753676, 11.096662], [6.338057, 6.338955, 0.004553], [7.923336, 7.924234, 1.587644], [6.338057, 6.338955, 3.172717], [7.92343, 7.924328, 4.75678], [6.338057, 6.338955, 6.342153], [7.92343, 7.924328, 7.927526], [6.338057, 6.338955, 9.511589], [7.923336, 7.924234, 11.096662], [6.338057, 9.508898, 0.004553], [7.922526, 11.092618, 1.58849], [6.338057, 9.508047, 3.173061], [7.923336, 11.093464, 4.756874], [6.338057, 9.508391, 6.342153], [7.923336, 11.093464, 7.927432], [6.338057, 9.508047, 9.511245], [7.922526, 11.092618, 11.095816], [9.536277, 0.001355, 0.004553], [11.095804, 1.581208, 1.584406], [9.51032, 0.001355, 3.16989], [11.09172, 1.585292, 4.757685], [9.508, 0.001355, 6.342153], [11.09172, 1.585292, 7.926621], [9.51032, 0.001355, 9.514416], [11.095804, 1.581208, 11.0999], [9.51032, 3.166693, 0.004553], [11.09172, 4.754487, 1.58849], [9.50799, 3.169022, 3.17222], [11.092566, 4.753676, 4.756874], [9.507149, 3.169864, 6.342153], [11.092566, 4.753676, 7.927432], [9.50799, 3.169022, 9.512086], [11.09172, 4.754487, 11.095816], [9.508, 6.338955, 0.004553], [11.09172, 7.923424, 1.58849], [9.507149, 6.338955, 3.173061], [11.092566, 7.924234, 4.756874], [9.507493, 6.338955, 6.342153], [11.092566, 7.924234, 7.927432], [9.507149, 6.338955, 9.511245], [11.09172, 7.923424, 11.095816], [9.51032, 9.511218, 0.004553], [11.095804, 11.096702, 1.584406], [9.50799, 9.508888, 3.17222], [11.09172, 11.092618, 4.757685], [9.507149, 9.508047, 6.342153], [11.09172, 11.092618, 7.926621], [9.50799, 9.508888, 9.512086], [11.095804, 11.096702, 11.0999]]}}, {"cell": "clean Σ3(111) tilt boundary", "k_mesh": [5, 5, 2], "energy_eV": -998118.0298213629, "stress_GPa": [[3.2011, 0.0045, -0.0], [0.0045, 3.2063, 0.0], [-0.0, 0.0, 0.6049]], "total_site_moment_bohr_magnetons": 0.0, "start_made_by": "relaxation in the learned potential PET-OMat", "start_angstrom": {"symbols": ["W", "W", "W", "W", "W", "W", "W", "W", "W", "W", "W", "W", "W", "W", "W", "W", "W", "W", "W", "W", "W", "W", "W", "W", "W", "W", "W", "W", "W", "W", "W", "W", "W", "W", "W", "W", "W", "W", "W", "W", "W", "W", "W", "W", "W", "W", "W", "W", "W", "W", "W", "W", "W", "W", "W", "W", "W", "W", "W", "W", "W", "W", "W", "W", "W", "W", "W", "W", "W", "W", "W", "W", "W", "W", "W", "W", "W", "W", "W", "W", "W", "W", "W", "W", "W", "W", "W", "W", "W", "W", "W", "W", "W", "W", "W", "W"], "cell": [[8.96272, -0.0, -0.0], [4.48136, 7.761943, -0.0], [-2.24068, 1.293657, 22.683283]], "positions": [[3.373783, 1.951391, 17.48035], [5.614534, 3.245007, 18.725477], [7.855053, 4.538757, 19.48855], [3.374066, 1.951228, 20.377689], [5.614447, 3.245057, 21.345914], [7.854928, 4.538829, 22.229298], [1.132801, 0.657908, 0.478503], [3.373283, 1.95168, 1.361887], [5.613664, 3.245509, 2.330112], [1.132676, 0.65798, 3.219251], [3.373195, 1.95173, 3.982324], [5.613946, 3.245346, 5.227451], [5.614208, 3.245195, 16.236951], [3.373164, 4.539063, 15.473301], [3.37325, 1.951699, 14.583852], [5.613972, 3.245331, 13.614098], [3.37338, 4.538938, 12.741907], [3.373524, 1.95154, 11.819066], [5.614205, 3.245197, 10.888735], [1.132989, 0.657799, 9.965894], [3.373757, 1.951406, 9.093703], [5.614479, 3.245039, 8.123949], [1.133206, 0.657674, 7.2345], [3.373521, 1.951542, 6.47085], [5.614463, 5.832362, 17.48035], [7.855214, 7.125979, 18.725477], [10.095733, 8.419729, 19.48855], [5.614745, 5.832199, 20.377689], [7.855127, 7.126029, 21.345914], [10.095608, 8.419801, 22.229298], [3.373481, 4.538879, 0.478503], [5.613963, 5.832651, 1.361887], [7.854344, 7.126481, 2.330112], [3.373356, 4.538952, 3.219251], [5.613875, 5.832702, 3.982324], [7.854626, 7.126318, 5.227451], [7.854888, 7.126167, 16.236951], [5.613844, 8.420034, 15.473301], [5.61393, 5.83267, 14.583852], [7.854652, 7.126303, 13.614098], [5.61406, 8.419909, 12.741907], [5.614204, 5.832512, 11.819066], [7.854885, 7.126169, 10.888735], [3.373669, 4.538771, 9.965894], [5.614437, 5.832377, 9.093703], [7.855159, 7.12601, 8.123949], [3.373886, 4.538646, 7.2345], [5.614201, 5.832514, 6.47085], [-1.107577, 1.951391, 17.48035], [1.133174, 3.245007, 18.725477], [3.373693, 4.538757, 19.48855], [-1.107294, 1.951228, 20.377689], [1.133087, 3.245057, 21.345914], [3.373568, 4.538829, 22.229298], [5.614161, 0.657908, 0.478503], [7.854642, 1.95168, 1.361887], [10.095024, 3.245509, 2.330112], [5.614036, 0.65798, 3.219251], [7.854555, 1.95173, 3.982324], [10.095306, 3.245346, 5.227451], [1.132848, 3.245195, 16.236951], [7.854524, 4.539063, 15.473301], [7.85461, 1.951699, 14.583852], [1.132612, 3.245331, 13.614098], [7.85474, 4.538938, 12.741907], [7.854884, 1.95154, 11.819066], [1.132845, 3.245197, 10.888735], [5.614349, 0.657799, 9.965894], [7.855117, 1.951406, 9.093703], [1.133119, 3.245039, 8.123949], [5.614566, 0.657674, 7.2345], [7.854881, 1.951542, 6.47085], [1.133103, 5.832362, 17.48035], [3.373854, 7.125979, 18.725477], [5.614373, 8.419729, 19.48855], [1.133386, 5.832199, 20.377689], [3.373767, 7.126029, 21.345914], [5.614248, 8.419801, 22.229298], [7.854841, 4.538879, 0.478503], [10.095322, 5.832651, 1.361887], [12.335704, 7.126481, 2.330112], [7.854716, 4.538952, 3.219251], [10.095235, 5.832702, 3.982324], [12.335986, 7.126318, 5.227451], [3.373528, 7.126167, 16.236951], [10.095204, 8.420034, 15.473301], [10.09529, 5.83267, 14.583852], [3.373292, 7.126303, 13.614098], [10.09542, 8.419909, 12.741907], [10.095564, 5.832512, 11.819066], [3.373525, 7.126169, 10.888735], [7.855029, 4.538771, 9.965894], [10.095797, 5.832377, 9.093703], [3.373799, 7.12601, 8.123949], [7.855245, 4.538646, 7.2345], [10.095561, 5.832514, 6.47085]]}, "relaxed_by_dft_angstrom": {"symbols": ["W", "W", "W", "W", "W", "W", "W", "W", "W", "W", "W", "W", "W", "W", "W", "W", "W", "W", "W", "W", "W", "W", "W", "W", "W", "W", "W", "W", "W", "W", "W", "W", "W", "W", "W", "W", "W", "W", "W", "W", "W", "W", "W", "W", "W", "W", "W", "W", "W", "W", "W", "W", "W", "W", "W", "W", "W", "W", "W", "W", "W", "W", "W", "W", "W", "W", "W", "W", "W", "W", "W", "W", "W", "W", "W", "W", "W", "W", "W", "W", "W", "W", "W", "W", "W", "W", "W", "W", "W", "W", "W", "W", "W", "W", "W", "W"], "cell": [[8.96272, 0.0, 0.0], [4.48136, 7.761943, 0.0], [-2.24068, 1.293657, 22.683283]], "positions": [[3.37345, 1.951583, 17.48807], [5.614173, 3.245215, 18.728719], [7.8549, 4.538845, 19.471028], [3.373553, 1.951524, 20.388191], [5.614162, 3.245222, 21.335154], [7.854886, 4.538853, 22.244527], [1.132843, 0.657884, 0.463274], [3.373567, 1.951516, 1.372647], [5.614177, 3.245213, 2.31961], [1.132829, 0.657892, 3.236773], [3.373556, 1.951522, 3.979082], [5.61428, 3.245154, 5.219731], [5.614155, 3.245226, 16.237531], [3.373458, 4.538893, 15.479676], [3.373469, 1.951572, 14.577424], [5.614112, 3.245251, 13.626086], [3.373487, 4.538876, 12.730171], [3.373558, 1.951521, 11.828872], [5.614171, 3.245217, 10.878929], [1.132883, 0.657861, 9.97763], [3.373617, 1.951486, 9.081715], [5.614261, 3.245165, 8.130377], [1.132911, 0.657844, 7.228125], [3.373575, 1.951511, 6.47027], [5.61413, 5.832555, 17.48807], [7.854853, 7.126187, 18.728719], [10.09558, 8.419817, 19.471028], [5.614233, 5.832495, 20.388191], [7.854842, 7.126193, 21.335154], [10.095566, 8.419825, 22.244527], [3.373523, 4.538855, 0.463274], [5.614247, 5.832487, 1.372647], [7.854857, 7.126185, 2.31961], [3.373509, 4.538863, 3.236773], [5.614236, 5.832494, 3.979082], [7.85496, 7.126125, 5.219731], [7.854835, 7.126198, 16.237531], [5.614138, 8.419864, 15.479676], [5.614149, 5.832544, 14.577424], [7.854792, 7.126222, 13.626086], [5.614167, 8.419848, 12.730171], [5.614238, 5.832492, 11.828872], [7.854851, 7.126188, 10.878929], [3.373563, 4.538832, 9.97763], [5.614297, 5.832458, 9.081715], [7.854941, 7.126136, 8.130377], [3.373591, 4.538816, 7.228125], [5.614255, 5.832483, 6.47027], [-1.10791, 1.951583, 17.48807], [1.132813, 3.245215, 18.728719], [3.37354, 4.538845, 19.471028], [-1.107807, 1.951524, 20.388191], [1.132802, 3.245222, 21.335154], [3.373526, 4.538853, 22.244527], [5.614203, 0.657884, 0.463274], [7.854927, 1.951516, 1.372647], [10.095537, 3.245213, 2.31961], [5.614189, 0.657892, 3.236773], [7.854916, 1.951522, 3.979082], [10.09564, 3.245154, 5.219731], [1.132795, 3.245226, 16.237531], [7.854818, 4.538893, 15.479676], [7.854829, 1.951572, 14.577424], [1.132752, 3.245251, 13.626086], [7.854847, 4.538876, 12.730171], [7.854918, 1.951521, 11.828872], [1.132811, 3.245217, 10.878929], [5.614243, 0.657861, 9.97763], [7.854977, 1.951486, 9.081715], [1.132901, 3.245165, 8.130377], [5.614271, 0.657844, 7.228125], [7.854935, 1.951511, 6.47027], [1.13277, 5.832555, 17.48807], [3.373493, 7.126187, 18.728719], [5.61422, 8.419817, 19.471028], [1.132873, 5.832495, 20.388191], [3.373482, 7.126193, 21.335154], [5.614206, 8.419825, 22.244527], [7.854883, 4.538855, 0.463274], [10.095607, 5.832487, 1.372647], [12.336217, 7.126185, 2.31961], [7.854869, 4.538863, 3.236773], [10.095596, 5.832494, 3.979082], [12.33632, 7.126125, 5.219731], [3.373475, 7.126198, 16.237531], [10.095498, 8.419864, 15.479676], [10.095509, 5.832544, 14.577424], [3.373432, 7.126222, 13.626086], [10.095527, 8.419848, 12.730171], [10.095598, 5.832492, 11.828872], [3.373491, 7.126188, 10.878929], [7.854923, 4.538832, 9.97763], [10.095657, 5.832458, 9.081715], [3.373581, 7.126136, 8.130377], [7.854951, 4.538816, 7.228125], [10.095615, 5.832483, 6.47027]]}}, {"cell": "Σ3(111) tilt boundary with one Co", "site": "interstitial, 11 neighbours at 2.25–2.88 Å and the next at 3.94", "energy_from_the_grain_eV": -1.576, "dft_version": "0.2.0", "k_mesh": [5, 5, 2], "energy_eV": -1003250.0766068463, "stress_GPa": [[2.5637, 0.0051, -0.008], [0.0051, 2.5695, 0.0046], [-0.008, 0.0046, -2.03]], "total_site_moment_bohr_magnetons": -0.01, "start_made_by": "relaxation in the learned potential PET-OMat", "start_angstrom": {"symbols": ["W", "W", "W", "W", "W", "W", "W", "W", "W", "W", "W", "W", "W", "W", "W", "W", "W", "W", "W", "W", "W", "W", "W", "W", "W", "W", "W", "W", "W", "W", "W", "W", "W", "W", "W", "W", "W", "W", "W", "W", "W", "W", "W", "W", "W", "W", "W", "W", "W", "W", "W", "W", "W", "W", "W", "W", "W", "W", "W", "W", "W", "W", "W", "W", "W", "W", "W", "W", "W", "W", "W", "W", "W", "W", "W", "W", "W", "W", "W", "W", "W", "W", "W", "W", "W", "W", "W", "W", "W", "W", "W", "W", "W", "W", "W", "W", "Co"], "cell": [[8.96272, 0.0, 0.0], [4.48136, 7.761943, 0.0], [-2.24068, 1.293657, 22.683283]], "positions": [[3.3664, 1.957784, 17.48911], [5.608301, 3.251286, 18.725146], [7.846911, 4.543879, 19.453512], [3.367959, 1.95739, 20.374576], [5.608223, 3.251331, 21.320074], [7.843129, 4.541334, 22.213616], [1.129073, 0.662741, 0.445369], [3.367673, 1.946172, 1.346155], [5.624636, 3.241854, 2.268575], [1.128208, 0.66324, 3.236382], [3.367982, 1.97773, 3.970208], [5.634316, 3.236266, 5.223308], [5.605939, 3.25265, 16.244408], [3.364811, 4.546564, 15.500692], [3.364662, 1.958846, 14.597373], [5.606744, 3.252185, 13.647699], [3.364942, 4.546489, 12.767638], [3.364954, 1.952082, 11.860229], [5.612217, 3.249025, 10.916903], [1.126463, 0.664247, 10.003902], [3.364878, 1.948195, 9.117201], [5.620376, 3.244315, 8.191365], [1.125948, 0.664543, 7.237325], [3.364595, 1.979641, 6.487868], [5.607555, 5.83958, 17.48911], [7.846711, 7.133568, 18.72312], [10.089547, 8.428239, 19.453512], [5.608677, 5.838426, 20.374576], [7.841753, 7.13643, 21.31552], [10.08986, 8.432786, 22.213616], [3.367584, 4.544964, 0.356922], [5.618249, 5.844284, 1.346155], [7.849303, 7.132072, 2.319769], [3.367885, 4.54479, 2.989343], [5.591073, 5.828237, 3.970208], [7.84748, 7.133124, 5.222637], [7.845825, 7.134079, 16.241671], [5.605143, 8.427737, 15.494843], [5.605767, 5.840554, 14.597373], [7.846088, 7.133927, 13.642852], [5.605846, 8.427332, 12.752873], [5.611771, 5.843682, 11.860229], [7.846322, 7.133793, 10.901399], [3.364884, 4.546523, 10.089325], [5.615098, 5.845692, 9.117201], [7.846434, 7.133727, 8.140033], [3.364786, 4.546579, 7.480344], [5.587725, 5.830214, 6.487868], [-1.114663, 1.958161, 17.488815], [1.12711, 3.248717, 18.724535], [3.36949, 4.543863, 19.453477], [-1.113515, 1.957499, 20.374708], [1.126812, 3.243232, 21.315736], [3.373691, 4.541437, 22.213463], [5.606557, 0.662754, 0.445193], [7.849077, 1.957574, 1.357791], [10.074064, 3.24214, 2.268888], [5.606637, 0.663527, 3.236327], [7.848799, 1.957733, 3.978887], [10.061016, 3.234739, 5.224183], [1.122664, 3.252924, 16.243944], [7.845358, 4.546688, 15.494623], [7.846153, 1.959261, 14.595598], [1.122649, 3.252216, 13.647357], [7.846143, 4.546706, 12.752842], [7.846455, 1.959087, 11.854645], [1.117657, 3.249086, 10.916311], [5.6034, 0.66425, 10.004196], [7.846201, 1.959233, 9.105257], [1.109088, 3.244322, 8.190678], [5.603116, 0.664912, 7.237358], [7.845555, 1.959607, 6.48057], [1.125386, 5.839498, 17.484591], [3.36993, 7.133395, 18.724535], [5.608197, 8.425974, 19.459437], [1.127044, 5.83854, 20.355103], [3.374531, 7.136396, 21.315736], [5.608549, 8.425771, 22.230907], [7.849163, 4.547061, 0.445193], [10.08004, 5.844155, 1.346323], [12.330463, 7.150338, 2.268888], [7.848535, 4.546606, 3.236327], [10.106932, 5.828629, 3.96975], [12.330348, 7.165337, 5.224183], [3.364063, 7.135142, 16.243944], [10.086338, 8.428178, 15.494623], [10.086398, 5.840484, 14.59669], [3.36467, 7.135509, 13.647357], [10.086715, 8.427491, 12.752842], [10.080862, 5.843679, 11.860156], [3.364884, 7.141397, 10.916311], [7.846289, 4.549048, 10.004196], [10.077505, 5.845618, 9.117211], [3.364725, 7.1512, 8.190678], [7.845573, 4.548962, 7.237358], [10.104723, 5.829904, 6.487851], [3.364067, 4.546994, 5.228055]]}, "relaxed_by_dft_angstrom": {"symbols": ["W", "W", "W", "W", "W", "W", "W", "W", "W", "W", "W", "W", "W", "W", "W", "W", "W", "W", "W", "W", "W", "W", "W", "W", "W", "W", "W", "W", "W", "W", "W", "W", "W", "W", "W", "W", "W", "W", "W", "W", "W", "W", "W", "W", "W", "W", "W", "W", "W", "W", "W", "W", "W", "W", "W", "W", "W", "W", "W", "W", "W", "W", "W", "W", "W", "W", "W", "W", "W", "W", "W", "W", "W", "W", "W", "W", "W", "W", "W", "W", "W", "W", "W", "W", "W", "W", "W", "W", "W", "W", "W", "W", "W", "W", "W", "W", "Co"], "cell": [[8.96272, 0.0, 0.0], [4.48136, 7.761943, 0.0], [-2.24068, 1.293657, 22.683283]], "positions": [[3.366208, 1.958046, 17.487837], [5.607851, 3.251546, 18.725196], [7.848542, 4.54464, 19.447729], [3.369146, 1.958467, 20.366982], [5.608143, 3.251376, 21.318587], [7.8442, 4.542387, 22.208522], [1.126596, 0.66417, 0.442175], [3.367365, 1.94049, 1.339738], [5.618737, 3.24526, 2.265875], [1.127384, 0.663715, 3.228278], [3.366882, 1.970113, 3.966843], [5.606878, 3.252107, 5.224176], [5.606968, 3.252055, 16.246951], [3.36556, 4.546133, 15.507367], [3.364382, 1.95761, 14.603524], [5.604887, 3.253256, 13.650443], [3.365545, 4.546141, 12.770619], [3.36497, 1.952509, 11.860227], [5.612429, 3.248902, 10.921407], [1.124881, 0.66516, 10.008042], [3.365162, 1.944436, 9.124422], [5.615054, 3.247387, 8.193222], [1.125665, 0.664708, 7.245492], [3.365491, 1.963317, 6.494011], [5.607233, 5.839615, 17.487837], [7.844609, 7.134781, 18.718512], [10.089704, 8.426446, 19.447729], [5.608337, 5.83686, 20.366982], [7.843271, 7.135554, 21.314769], [10.089483, 8.431332, 22.208522], [3.36733, 4.545111, 0.374766], [5.623015, 5.847391, 1.339738], [7.848619, 7.132466, 2.301383], [3.367105, 4.545241, 2.981194], [5.597119, 5.832997, 3.966843], [7.847417, 7.13316, 5.226837], [7.84772, 7.132985, 16.243413], [5.605729, 8.427399, 15.50277], [5.606697, 5.841414, 14.603524], [7.846442, 7.133723, 13.64804], [5.604963, 8.427842, 12.760176], [5.611409, 5.843456, 11.860227], [7.846219, 7.133852, 10.917489], [3.365252, 4.54631, 10.0712], [5.618496, 5.847325, 9.124422], [7.846596, 7.133634, 8.160496], [3.365201, 4.54634, 7.476818], [5.602309, 5.8376, 6.494011], [-1.115382, 1.958577, 17.489207], [1.127314, 3.246911, 18.717751], [3.367775, 4.544854, 19.448352], [-1.115241, 1.958496, 20.366913], [1.126601, 3.245066, 21.314448], [3.372024, 4.5424, 22.208707], [5.608124, 0.664076, 0.442134], [7.848473, 1.957922, 1.355467], [10.078387, 3.245308, 2.265739], [5.606652, 0.663616, 3.228775], [7.848468, 1.957925, 3.973915], [10.088586, 3.252176, 5.223761], [1.122771, 3.253738, 16.242289], [7.845699, 4.546378, 15.500903], [7.846625, 1.958988, 14.59909], [1.124851, 3.253531, 13.648451], [7.845718, 4.545536, 12.75934], [7.846225, 1.95922, 11.857143], [1.117448, 3.248821, 10.921524], [5.605266, 0.665281, 10.007594], [7.846586, 1.959011, 9.107787], [1.115467, 3.247445, 8.193146], [5.605191, 0.6647, 7.245416], [7.846904, 1.958827, 6.482658], [1.124779, 5.839848, 17.479882], [3.371596, 7.134121, 18.717751], [5.607843, 8.426179, 19.452227], [1.126847, 5.838654, 20.349573], [3.372837, 7.135661, 21.314448], [5.608022, 8.426075, 22.210831], [7.848802, 4.545044, 0.442134], [10.074329, 5.847452, 1.339577], [12.329881, 7.14501, 2.265739], [7.848464, 4.546548, 3.228775], [10.099425, 5.832963, 3.966579], [12.329033, 7.132742, 5.223761], [3.363412, 7.134642, 16.242289], [10.086777, 8.428039, 15.500903], [10.085659, 5.84091, 14.600612], [3.364631, 7.132945, 13.648451], [10.087516, 8.428443, 12.75934], [10.081215, 5.843476, 11.859359], [3.365008, 7.141711, 10.921524], [7.84633, 4.546916, 10.007594], [10.074489, 5.847359, 9.124338], [3.36521, 7.144114, 8.193146], [7.846795, 4.547272, 7.245416], [10.091144, 5.837743, 6.493547], [3.36637, 4.545665, 5.229092]]}}, {"cell": "Σ3(111) tilt boundary with one Co", "site": "in place of one W, 0.1 Å from site 1, with like sites only 2.49 Å apart, 11 neighbours at 2.41–2.94 Å and the next at 4.20, +1.3 µB", "energy_from_the_grain_eV": -1.306, "dft_version": "0.2.0", "k_mesh": [5, 5, 2], "energy_eV": -992852.5402046618, "stress_GPa": [[4.3594, 0.0015, 0.0036], [0.0015, 4.3611, -0.0021], [0.0036, -0.0021, 2.6719]], "total_site_moment_bohr_magnetons": 1.21, "start_made_by": "relaxation in the learned potential PET-OMat", "start_angstrom": {"symbols": ["W", "W", "W", "W", "W", "W", "W", "W", "W", "W", "W", "W", "W", "W", "W", "W", "W", "W", "W", "W", "W", "W", "W", "W", "W", "W", "W", "W", "W", "W", "W", "W", "W", "W", "W", "W", "W", "W", "W", "W", "W", "W", "W", "W", "W", "W", "W", "Co", "W", "W", "W", "W", "W", "W", "W", "W", "W", "W", "W", "W", "W", "W", "W", "W", "W", "W", "W", "W", "W", "W", "W", "W", "W", "W", "W", "W", "W", "W", "W", "W", "W", "W", "W", "W", "W", "W", "W", "W", "W", "W", "W", "W", "W", "W", "W", "W"], "cell": [[8.96272, 0.0, 0.0], [4.48136, 7.761943, 0.0], [-2.24068, 1.293657, 22.683283]], "positions": [[3.375052, 1.955099, 17.491947], [5.617063, 3.248675, 18.73806], [7.856937, 4.54211, 19.48874], [3.375852, 1.954638, 20.406319], [5.616136, 3.248385, 21.353758], [7.85715, 4.541987, 22.268704], [1.135245, 0.655116, 0.494187], [3.371357, 1.957233, 1.394243], [5.616695, 3.267819, 2.360617], [1.134983, 0.631336, 3.293729], [3.380906, 1.95172, 3.985141], [5.615487, 3.236347, 5.229455], [5.613686, 3.249726, 16.238053], [3.372975, 4.543776, 15.472252], [3.372667, 1.956476, 14.565737], [5.613923, 3.248265, 13.614736], [3.373325, 4.543297, 12.710966], [3.373286, 1.956119, 11.806171], [5.614143, 3.247471, 10.856421], [1.132769, 0.653704, 9.943933], [3.366004, 1.960322, 9.051353], [5.613635, 3.285812, 8.085669], [1.132106, 0.6178, 7.150035], [3.368824, 1.958695, 6.463495], [5.615383, 5.836273, 17.494223], [7.857148, 7.128617, 18.73806], [10.098668, 8.422475, 19.489417], [5.615417, 5.836253, 20.412314], [7.856937, 7.129564, 21.353758], [10.100516, 8.421409, 22.271946], [3.380967, 4.544821, 0.494187], [5.616369, 5.835704, 1.448942], [7.840385, 7.119363, 2.360617], [3.401431, 4.556937, 3.293729], [5.616911, 5.835391, 4.23543], [7.867037, 7.136145, 5.229455], [7.85455, 7.131016, 16.238053], [5.613514, 8.424502, 15.472252], [5.613834, 5.837167, 14.567043], [7.855934, 7.131541, 13.614736], [5.614103, 8.424439, 12.710966], [5.614149, 5.836984, 11.82027], [7.856731, 7.131747, 10.856421], [3.380952, 4.547671, 9.943933], [5.613926, 5.837114, 9.084985], [7.823274, 7.113017, 8.085669], [3.411713, 4.566197, 7.150035], [5.614352, 5.836868, 6.631996], [-1.106281, 1.954669, 17.492839], [1.134364, 3.248761, 18.737899], [3.375449, 4.543314, 19.489476], [-1.105502, 1.953326, 20.412158], [1.134982, 3.248405, 21.353693], [3.375829, 4.544822, 22.271996], [5.616697, 0.660885, 0.489423], [7.861579, 1.957258, 1.394342], [10.097946, 3.248263, 2.34829], [5.616422, 0.661044, 3.240739], [7.852427, 1.951596, 3.985293], [10.096691, 3.248988, 5.216178], [1.132432, 3.249877, 16.237736], [7.854457, 4.543542, 15.472134], [7.855444, 1.956372, 14.565872], [1.13262, 3.249769, 13.613739], [7.85495, 4.543257, 12.710959], [7.855148, 1.956126, 11.806203], [1.132748, 3.249694, 10.853968], [5.614083, 0.662395, 9.946937], [7.862289, 1.960515, 9.051094], [1.132861, 3.24963, 8.109899], [5.613483, 0.66274, 7.218883], [7.857978, 1.958744, 6.46374], [1.134757, 5.836263, 17.492839], [3.375738, 7.129333, 18.741208], [5.615151, 8.422591, 19.489476], [1.136312, 5.836259, 20.412158], [3.375699, 7.129354, 21.366687], [5.614034, 8.421508, 22.271996], [7.852178, 4.544858, 0.494361], [10.097807, 5.830518, 1.394342], [12.355958, 7.119229, 2.360741], [7.83135, 4.556883, 3.294285], [10.098133, 5.841274, 3.985293], [12.32852, 7.13507, 5.229849], [3.373026, 7.130898, 16.24011], [10.095355, 8.424388, 15.471647], [10.095505, 5.836274, 14.565872], [3.371983, 7.1315, 13.615265], [10.09558, 8.424259, 12.714849], [10.095571, 5.836652, 11.806203], [3.371488, 7.131786, 10.856468], [7.847238, 4.54771, 9.943787], [10.09534, 5.828273, 9.051094], [3.404346, 7.112815, 8.085433], [7.814989, 4.566329, 7.149878], [10.094719, 5.832893, 6.46374]]}, "relaxed_by_dft_angstrom": {"symbols": ["W", "W", "W", "W", "W", "W", "W", "W", "W", "W", "W", "W", "W", "W", "W", "W", "W", "W", "W", "W", "W", "W", "W", "W", "W", "W", "W", "W", "W", "W", "W", "W", "W", "W", "W", "W", "W", "W", "W", "W", "W", "W", "W", "W", "W", "W", "W", "Co", "W", "W", "W", "W", "W", "W", "W", "W", "W", "W", "W", "W", "W", "W", "W", "W", "W", "W", "W", "W", "W", "W", "W", "W", "W", "W", "W", "W", "W", "W", "W", "W", "W", "W", "W", "W", "W", "W", "W", "W", "W", "W", "W", "W", "W", "W", "W", "W"], "cell": [[8.96272, 0.0, 0.0], [4.48136, 7.761943, 0.0], [-2.24068, 1.293657, 22.683283]], "positions": [[3.375391, 1.954904, 17.491967], [5.616764, 3.249258, 18.741673], [7.856975, 4.542089, 19.493948], [3.375703, 1.954724, 20.409366], [5.616531, 3.248663, 21.35888], [7.857131, 4.541999, 22.275152], [1.135044, 0.654408, 0.497232], [3.373404, 1.956051, 1.403775], [5.616485, 3.261833, 2.366474], [1.134995, 0.634557, 3.295192], [3.37926, 1.95267, 3.998853], [5.615297, 3.255414, 5.219485], [5.613893, 3.248019, 16.239872], [3.37367, 4.543396, 15.47382], [3.371775, 1.956992, 14.563408], [5.61412, 3.2497, 13.612609], [3.37281, 4.543088, 12.710127], [3.37356, 1.955961, 11.805681], [5.614028, 3.244131, 10.853809], [1.13269, 0.653876, 9.946855], [3.365969, 1.960344, 9.046038], [5.614036, 3.282075, 8.083657], [1.13274, 0.61102, 7.125753], [3.372287, 1.956696, 6.466863], [5.614788, 5.836616, 17.49254], [7.856494, 7.128584, 18.741673], [10.097572, 8.423108, 19.496497], [5.615982, 5.835927, 20.415114], [7.856893, 7.129083, 21.35888], [10.100532, 8.421399, 22.276293], [3.38148, 4.545349, 0.497232], [5.616415, 5.835677, 1.449301], [7.845464, 7.122538, 2.366474], [3.398648, 4.555317, 3.295192], [5.616083, 5.835868, 4.209982], [7.850429, 7.126776, 5.219485], [7.856131, 7.131689, 16.239872], [5.614191, 8.424091, 15.47382], [5.614007, 5.837067, 14.564789], [7.854788, 7.130653, 13.612609], [5.614028, 8.42499, 12.710127], [5.614048, 5.837043, 11.814505], [7.859566, 7.133516, 10.853809], [3.380764, 4.547654, 9.946855], [5.61408, 5.837025, 9.081677], [7.826709, 7.114537, 8.083657], [3.417903, 4.569038, 7.125753], [5.614478, 5.836795, 6.619939], [-1.107674, 1.954473, 17.493098], [1.134315, 3.248789, 18.741538], [3.375474, 4.542057, 19.4966], [-1.105731, 1.954314, 20.41467], [1.134677, 3.24858, 21.359011], [3.375605, 4.545278, 22.276497], [5.616342, 0.66109, 0.495215], [7.859424, 1.956148, 1.403887], [10.097777, 3.248361, 2.348901], [5.616462, 0.661021, 3.256422], [7.853775, 1.952455, 3.998783], [10.096728, 3.248967, 5.212171], [1.133142, 3.249467, 16.24019], [7.854724, 4.543389, 15.473503], [7.856344, 1.956919, 14.563203], [1.132712, 3.249715, 13.613389], [7.855311, 4.543049, 12.710156], [7.854662, 1.955923, 11.805662], [1.132684, 3.249731, 10.850351], [5.614114, 0.662377, 9.936593], [7.862406, 1.960288, 9.04611], [1.132708, 3.249717, 8.111885], [5.614228, 0.662311, 7.196332], [7.855871, 1.956737, 6.466777], [1.134231, 5.837567, 17.493098], [3.375947, 7.129211, 18.743715], [5.616252, 8.423198, 19.4966], [1.135341, 5.835964, 20.41467], [3.375652, 7.129382, 21.369044], [5.613528, 8.421475, 22.276497], [7.851262, 4.545387, 0.497331], [10.09769, 5.832938, 1.403887], [12.350079, 7.122623, 2.36623], [7.834063, 4.555317, 3.295844], [10.098063, 5.839677, 3.998783], [12.343342, 7.126512, 5.219216], [3.372282, 7.131327, 16.241515], [10.095546, 8.424278, 15.468185], [10.095483, 5.83522, 14.563203], [3.373414, 7.130674, 13.612783], [10.095462, 8.424327, 12.716363], [10.095504, 5.837174, 11.805662], [3.368487, 7.133519, 10.853949], [7.847402, 4.547616, 9.946836], [10.095595, 5.828286, 9.04611], [3.401514, 7.11445, 8.083382], [7.810628, 4.568847, 7.126037], [10.095403, 5.83572, 6.466777]]}}, {"cell": "clean Σ5(310) tilt boundary", "k_mesh": [4, 3, 2], "energy_eV": -1122879.6833611936, "stress_GPa": [[5.3505, -0.0, -0.0], [-0.0, 3.3657, -0.0], [-0.0, -0.0, 0.2856]], "total_site_moment_bohr_magnetons": 0.0, "start_made_by": "relaxation in the learned potential PET-OMat", "start_angstrom": {"symbols": ["W", "W", "W", "W", "W", "W", "W", "W", "W", "W", "W", "W", "W", "W", "W", "W", "W", "W", "W", "W", "W", "W", "W", "W", "W", "W", "W", "W", "W", "W", "W", "W", "W", "W", "W", "W", "W", "W", "W", "W", "W", "W", "W", "W", "W", "W", "W", "W", "W", "W", "W", "W", "W", "W", "W", "W", "W", "W", "W", "W", "W", "W", "W", "W", "W", "W", "W", "W", "W", "W", "W", "W", "W", "W", "W", "W", "W", "W", "W", "W", "W", "W", "W", "W", "W", "W", "W", "W", "W", "W", "W", "W", "W", "W", "W", "W", "W", "W", "W", "W", "W", "W", "W", "W", "W", "W", "W", "W"], "cell": [[9.5064, 0.0, 0.0], [0.0, 10.020625, -0.0], [0.0, 0.0, 18.675206]], "positions": [[2.373036, 4.049415, 14.532093], [3.667235, 2.016267, 15.774028], [3.725442, 5.015273, 16.673245], [2.123932, 3.023642, 17.701114], [0.545757, 0.999343, 0.038928], [3.714557, 4.023416, 1.012449], [2.123932, 1.999118, 2.02547], [2.141042, 5.017799, 3.053339], [3.667235, 3.006492, 3.952556], [1.078836, 2.016267, 13.290159], [2.605029, 0.00496, 12.390942], [2.622139, 3.023642, 11.363073], [1.031514, 0.999343, 10.350052], [8.953514, 9.033728, 9.376531], [2.622139, 1.999118, 8.363511], [1.020629, 0.007487, 7.335642], [1.078836, 3.006492, 6.436425], [2.373036, 0.973344, 5.19449], [3.957436, 9.059728, 14.532093], [5.251635, 7.02658, 15.774028], [5.309842, 0.00496, 16.673245], [3.708332, 8.033954, 17.701114], [2.130157, 6.009656, 0.038928], [5.298957, 9.033728, 1.012449], [3.708332, 7.00943, 2.02547], [3.725442, 0.007487, 3.053339], [5.251635, 8.016805, 3.952556], [2.663236, 7.02658, 13.290159], [4.189429, 5.015273, 12.390942], [4.206539, 8.033954, 11.363073], [2.615914, 6.009656, 10.350052], [1.031514, 4.023416, 9.376531], [4.206539, 7.00943, 8.363511], [2.605029, 5.017799, 7.335642], [2.663236, 8.016805, 6.436425], [3.957436, 5.983657, 5.19449], [5.541836, 4.049415, 14.532093], [6.836035, 2.016267, 15.774028], [6.894242, 5.015273, 16.673245], [5.292732, 3.023642, 17.701114], [3.714557, 0.999343, 0.038928], [6.883357, 4.023416, 1.012449], [5.292732, 1.999118, 2.02547], [5.309842, 5.017799, 3.053339], [6.836035, 3.006492, 3.952556], [4.247636, 2.016267, 13.290159], [5.773829, 0.00496, 12.390942], [5.790939, 3.023642, 11.363073], [4.200314, 0.999343, 10.350052], [2.615914, 9.033728, 9.376531], [5.790939, 1.999118, 8.363511], [4.189429, 0.007487, 7.335642], [4.247636, 3.006492, 6.436425], [5.541836, 0.973344, 5.19449], [7.126236, 9.059728, 14.532093], [8.420435, 7.02658, 15.774028], [8.478642, 0.00496, 16.673245], [6.877132, 8.033954, 17.701114], [5.298957, 6.009656, 0.038928], [8.467757, 9.033728, 1.012449], [6.877132, 7.00943, 2.02547], [6.894242, 0.007487, 3.053339], [8.420435, 8.016805, 3.952556], [5.832036, 7.02658, 13.290159], [7.358229, 5.015273, 12.390942], [7.375339, 8.033954, 11.363073], [5.784714, 6.009656, 10.350052], [4.200314, 4.023416, 9.376531], [7.375339, 7.00943, 8.363511], [5.773829, 5.017799, 7.335642], [5.832036, 8.016805, 6.436425], [7.126236, 5.983657, 5.19449], [8.710636, 4.049415, 14.532093], [0.498435, 2.016267, 15.774028], [0.556642, 5.015273, 16.673245], [8.461532, 3.023642, 17.701114], [6.883357, 0.999343, 0.038928], [0.545757, 4.023416, 1.012449], [8.461532, 1.999118, 2.02547], [8.478642, 5.017799, 3.053339], [0.498435, 3.006492, 3.952556], [7.416436, 2.016267, 13.290159], [8.942629, 0.00496, 12.390942], [8.959739, 3.023642, 11.363073], [7.369114, 0.999343, 10.350052], [5.784714, 9.033728, 9.376531], [8.959739, 1.999118, 8.363511], [7.358229, 0.007487, 7.335642], [7.416436, 3.006492, 6.436425], [8.710636, 0.973344, 5.19449], [0.788636, 9.059728, 14.532093], [2.082835, 7.02658, 15.774028], [2.141042, 0.00496, 16.673245], [0.539532, 8.033954, 17.701114], [8.467757, 6.009656, 0.038928], [2.130157, 9.033728, 1.012449], [0.539532, 7.00943, 2.02547], [0.556642, 0.007487, 3.053339], [2.082835, 8.016805, 3.952556], [9.000836, 7.02658, 13.290159], [1.020629, 5.015273, 12.390942], [1.037739, 8.033954, 11.363073], [8.953514, 6.009656, 10.350052], [7.369114, 4.023416, 9.376531], [1.037739, 7.00943, 8.363511], [8.942629, 5.017799, 7.335642], [9.000836, 8.016805, 6.436425], [0.788636, 5.983657, 5.19449]]}, "relaxed_by_dft_angstrom": {"symbols": ["W", "W", "W", "W", "W", "W", "W", "W", "W", "W", "W", "W", "W", "W", "W", "W", "W", "W", "W", "W", "W", "W", "W", "W", "W", "W", "W", "W", "W", "W", "W", "W", "W", "W", "W", "W", "W", "W", "W", "W", "W", "W", "W", "W", "W", "W", "W", "W", "W", "W", "W", "W", "W", "W", "W", "W", "W", "W", "W", "W", "W", "W", "W", "W", "W", "W", "W", "W", "W", "W", "W", "W", "W", "W", "W", "W", "W", "W", "W", "W", "W", "W", "W", "W", "W", "W", "W", "W", "W", "W", "W", "W", "W", "W", "W", "W", "W", "W", "W", "W", "W", "W", "W", "W", "W", "W", "W", "W"], "cell": [[9.5064, 0.0, 0.0], [0.0, 10.020625, 0.0], [0.0, 0.0, 18.675206]], "positions": [[2.373036, 4.037517, 14.532093], [3.594431, 2.003115, 15.765223], [3.662428, 5.007804, 16.67887], [2.076861, 3.022158, 17.704202], [0.490946, 1.002311, 0.036377], [3.659746, 4.020448, 1.015001], [2.076861, 2.000601, 2.022382], [2.078028, 5.025268, 3.047714], [3.594431, 3.019645, 3.961361], [1.15164, 2.003115, 13.298964], [2.668043, -0.002508, 12.385317], [2.66921, 3.022158, 11.359985], [1.086325, 1.002311, 10.352604], [9.008325, 9.030761, 9.37398], [2.66921, 2.000601, 8.366599], [1.083643, 0.014955, 7.341267], [1.15164, 3.019645, 6.42762], [2.373036, 0.985242, 5.19449], [3.957436, 9.047829, 14.532093], [5.178831, 7.013427, 15.765223], [5.246828, -0.002508, 16.67887], [3.661261, 8.032471, 17.704202], [2.075346, 6.012623, 0.036377], [5.244146, 9.030761, 1.015001], [3.661261, 7.010914, 2.022382], [3.662428, 0.014955, 3.047714], [5.178831, 8.029957, 3.961361], [2.73604, 7.013427, 13.298964], [4.252443, 5.007804, 12.385317], [4.25361, 8.032471, 11.359985], [2.670725, 6.012623, 10.352604], [1.086325, 4.020448, 9.37398], [4.25361, 7.010914, 8.366599], [2.668043, 5.025268, 7.341267], [2.73604, 8.029957, 6.42762], [3.957436, 5.995555, 5.19449], [5.541836, 4.037517, 14.532093], [6.763231, 2.003115, 15.765223], [6.831228, 5.007804, 16.67887], [5.245661, 3.022158, 17.704202], [3.659746, 1.002311, 0.036377], [6.828546, 4.020448, 1.015001], [5.245661, 2.000601, 2.022382], [5.246828, 5.025268, 3.047714], [6.763231, 3.019645, 3.961361], [4.32044, 2.003115, 13.298964], [5.836843, -0.002508, 12.385317], [5.83801, 3.022158, 11.359985], [4.255125, 1.002311, 10.352604], [2.670725, 9.030761, 9.37398], [5.83801, 2.000601, 8.366599], [4.252443, 0.014955, 7.341267], [4.32044, 3.019645, 6.42762], [5.541836, 0.985242, 5.19449], [7.126236, 9.047829, 14.532093], [8.347631, 7.013427, 15.765223], [8.415628, -0.002508, 16.67887], [6.830061, 8.032471, 17.704202], [5.244146, 6.012623, 0.036377], [8.412946, 9.030761, 1.015001], [6.830061, 7.010914, 2.022382], [6.831228, 0.014955, 3.047714], [8.347631, 8.029957, 3.961361], [5.90484, 7.013427, 13.298964], [7.421243, 5.007804, 12.385317], [7.42241, 8.032471, 11.359985], [5.839525, 6.012623, 10.352604], [4.255125, 4.020448, 9.37398], [7.42241, 7.010914, 8.366599], [5.836843, 5.025268, 7.341267], [5.90484, 8.029957, 6.42762], [7.126236, 5.995555, 5.19449], [8.710636, 4.037517, 14.532093], [0.425631, 2.003115, 15.765223], [0.493628, 5.007804, 16.67887], [8.414461, 3.022158, 17.704202], [6.828546, 1.002311, 0.036377], [0.490946, 4.020448, 1.015001], [8.414461, 2.000601, 2.022382], [8.415628, 5.025268, 3.047714], [0.425631, 3.019645, 3.961361], [7.48924, 2.003115, 13.298964], [9.005643, -0.002508, 12.385317], [9.00681, 3.022158, 11.359985], [7.423925, 1.002311, 10.352604], [5.839525, 9.030761, 9.37398], [9.00681, 2.000601, 8.366599], [7.421243, 0.014955, 7.341267], [7.48924, 3.019645, 6.42762], [8.710636, 0.985242, 5.19449], [0.788636, 9.047829, 14.532093], [2.010031, 7.013427, 15.765223], [2.078028, -0.002508, 16.67887], [0.492461, 8.032471, 17.704202], [8.412946, 6.012623, 0.036377], [2.075346, 9.030761, 1.015001], [0.492461, 7.010914, 2.022382], [0.493628, 0.014955, 3.047714], [2.010031, 8.029957, 3.961361], [9.07364, 7.013427, 13.298964], [1.083643, 5.007804, 12.385317], [1.08481, 8.032471, 11.359985], [9.008325, 6.012623, 10.352604], [7.423925, 4.020448, 9.37398], [1.08481, 7.010914, 8.366599], [9.005643, 5.025268, 7.341267], [9.07364, 8.029957, 6.42762], [0.788636, 5.995555, 5.19449]]}}, {"cell": "Σ5(310) tilt boundary with one Co", "site": "interstitial, 9 neighbours at 2.29–2.88 Å and the next at 3.79", "energy_from_the_grain_eV": -0.87, "dft_version": "0.2.0", "k_mesh": [4, 3, 2], "energy_eV": -1128011.058049419, "stress_GPa": [[3.7589, 0.0, 0.7201], [0.0, 2.5001, 0.0], [0.7201, 0.0, -1.6234]], "total_site_moment_bohr_magnetons": 0.0, "start_made_by": "relaxation in the learned potential PET-OMat", "start_angstrom": {"symbols": ["W", "W", "W", "W", "W", "W", "W", "W", "W", "W", "W", "W", "W", "W", "W", "W", "W", "W", "W", "W", "W", "W", "W", "W", "W", "W", "W", "W", "W", "W", "W", "W", "W", "W", "W", "W", "W", "W", "W", "W", "W", "W", "W", "W", "W", "W", "W", "W", "W", "W", "W", "W", "W", "W", "W", "W", "W", "W", "W", "W", "W", "W", "W", "W", "W", "W", "W", "W", "W", "W", "W", "W", "W", "W", "W", "W", "W", "W", "W", "W", "W", "W", "W", "W", "W", "W", "W", "W", "W", "W", "W", "W", "W", "W", "W", "W", "W", "W", "W", "W", "W", "W", "W", "W", "W", "W", "W", "W", "Co"], "cell": [[9.5064, 0.0, 0.0], [0.0, 10.020625, 0.0], [0.0, 0.0, 18.675206]], "positions": [[2.374471, 4.040004, 14.536589], [3.6237, 2.009191, 15.769916], [3.693065, 5.009186, 16.670694], [2.110684, 3.027187, 17.702866], [0.531308, 1.013999, 0.01654], [3.700794, 4.021384, 1.007348], [2.12454, 2.014873, 2.014179], [2.108131, 5.034671, 3.051842], [3.640186, 3.042478, 3.955095], [1.126843, 2.010228, 13.306908], [2.639399, 0.003222, 12.402794], [2.636697, 3.02822, 11.370587], [1.04868, 1.013999, 10.383368], [8.95782, 9.037932, 9.415219], [2.632185, 2.014176, 8.382038], [1.032325, 0.040449, 7.440177], [1.117223, 3.020058, 6.439008], [2.40139, 0.990546, 5.190393], [3.959002, 9.047914, 14.53686], [5.210354, 7.015783, 15.770486], [5.278668, 0.003837, 16.669187], [3.699931, 8.039003, 17.687036], [2.11521, 6.008997, 0.019661], [5.297547, 9.039999, 0.992679], [3.75145, 6.99112, 1.953204], [3.737252, 0.040144, 3.019648], [5.24912, 8.039955, 3.945046], [2.708459, 7.017111, 13.304623], [4.222051, 5.008668, 12.403761], [4.217222, 8.037812, 11.380161], [2.634774, 6.013034, 10.370953], [1.04951, 4.026941, 9.384788], [4.206507, 7.009852, 8.399038], [2.631708, 5.037077, 7.340074], [2.70146, 8.024208, 6.475863], [3.973434, 6.019242, 5.19552], [5.543195, 4.036913, 14.537556], [6.793244, 2.008313, 15.771753], [6.864338, 5.008668, 16.671352], [5.281414, 3.028222, 17.701628], [3.702224, 1.010476, 0.025174], [6.872182, 4.025389, 1.012572], [5.293165, 2.016656, 2.01427], [5.289684, 5.025875, 3.045963], [6.799646, 3.030224, 3.962696], [4.293145, 2.008313, 13.303361], [5.807721, 0.003837, 12.405926], [5.804975, 3.028222, 11.373484], [4.215498, 1.009743, 10.369094], [2.631842, 9.036151, 9.399147], [5.793223, 2.016656, 8.385637], [4.203078, 0.021754, 7.358342], [4.286743, 3.030224, 6.437212], [5.543195, 0.987821, 5.199953], [7.127388, 9.047914, 14.538253], [8.37793, 7.017111, 15.770491], [8.44699, 0.003222, 16.672318], [6.869167, 8.037812, 17.694952], [5.29263, 6.008376, 0.019703], [8.454547, 9.036151, 1.000761], [6.879881, 7.009852, 2.000869], [6.883311, 0.021754, 3.041564], [8.384929, 8.024208, 3.924045], [5.876036, 7.015783, 13.304628], [7.393324, 5.009186, 12.404419], [7.386457, 8.039003, 11.388076], [5.793758, 6.008376, 10.380205], [4.214207, 4.025389, 9.387336], [7.334938, 6.99112, 8.446703], [5.796705, 5.025875, 7.353944], [5.837269, 8.039955, 6.454862], [7.112955, 6.019242, 5.204387], [8.711918, 4.040004, 14.538524], [0.453146, 2.010228, 15.768205], [0.52293, 5.010058, 16.674469], [8.449691, 3.02822, 17.704526], [6.87089, 1.009743, 0.030814], [0.530478, 4.026941, 1.015119], [8.454203, 2.014176, 2.017869], [8.454681, 5.037077, 3.059833], [0.462766, 3.020058, 3.9609], [7.462689, 2.009191, 13.305198], [8.977232, 0.003711, 12.407048], [8.975704, 3.027187, 11.372247], [7.384164, 1.010476, 10.374734], [5.788841, 9.039999, 9.407229], [8.961848, 2.014873, 8.385728], [7.349137, 0.040144, 7.380259], [7.446203, 3.042478, 6.444813], [8.684999, 0.990546, 5.209514], [0.789995, 9.047064, 14.537556], [2.038368, 7.015617, 15.768469], [2.109158, 0.003711, 16.668065], [0.528635, 8.037985, 17.69741], [8.451614, 6.013034, 0.028955], [2.128568, 9.037932, 0.984689], [0.544032, 7.015776, 1.997034], [0.547664, 0.040449, 2.95973], [2.234226, 7.981077, 3.816182], [9.048021, 7.015617, 13.306645], [1.057059, 5.010058, 12.400644], [1.051353, 8.037985, 11.377703], [8.971178, 6.008997, 10.380247], [7.385594, 4.021384, 9.39256], [1.035957, 7.015776, 8.402873], [8.978259, 5.034671, 7.348065], [8.852164, 7.981077, 6.583726], [0.789995, 6.120576, 5.199953], [0.789995, 9.026249, 5.199953]]}, "relaxed_by_dft_angstrom": {"symbols": ["W", "W", "W", "W", "W", "W", "W", "W", "W", "W", "W", "W", "W", "W", "W", "W", "W", "W", "W", "W", "W", "W", "W", "W", "W", "W", "W", "W", "W", "W", "W", "W", "W", "W", "W", "W", "W", "W", "W", "W", "W", "W", "W", "W", "W", "W", "W", "W", "W", "W", "W", "W", "W", "W", "W", "W", "W", "W", "W", "W", "W", "W", "W", "W", "W", "W", "W", "W", "W", "W", "W", "W", "W", "W", "W", "W", "W", "W", "W", "W", "W", "W", "W", "W", "W", "W", "W", "W", "W", "W", "W", "W", "W", "W", "W", "W", "W", "W", "W", "W", "W", "W", "W", "W", "W", "W", "W", "W", "Co"], "cell": [[9.5064, 0.0, 0.0], [0.0, 10.020625, 0.0], [0.0, 0.0, 18.675206]], "positions": [[2.371993, 4.045842, 14.538408], [3.607288, 2.011412, 15.7657], [3.682563, 5.008432, 16.671968], [2.097736, 3.028453, 17.702308], [0.519033, 1.012956, 0.013233], [3.687865, 4.022765, 1.007456], [2.109206, 2.013963, 2.014637], [2.090157, 5.031998, 3.061705], [3.618249, 3.04219, 3.956605], [1.142969, 2.013168, 13.309671], [2.651141, 0.003051, 12.406012], [2.650776, 3.028565, 11.369259], [1.060956, 1.012956, 10.386675], [8.971554, 9.035572, 9.423715], [2.646996, 2.015964, 8.380491], [1.047895, 0.038316, 7.452768], [1.135652, 3.01069, 6.434375], [2.400487, 0.978871, 5.18524], [3.957641, 9.044225, 14.537493], [5.19802, 7.015809, 15.769088], [5.267075, 0.006127, 16.667306], [3.687831, 8.038795, 17.681273], [2.100065, 6.008994, 0.023398], [5.285902, 9.040761, 0.989064], [3.739096, 6.987939, 1.948261], [3.726296, 0.040366, 3.013633], [5.241463, 8.039533, 3.944809], [2.721505, 7.01391, 13.304263], [4.232923, 5.007997, 12.401595], [4.231372, 8.037757, 11.383059], [2.647046, 6.013747, 10.365917], [1.061627, 4.027242, 9.380062], [4.215284, 7.009893, 8.394269], [2.642496, 5.038716, 7.32818], [2.724189, 8.045441, 6.45125], [3.975588, 6.023166, 5.192922], [5.543194, 4.037196, 14.537557], [6.778707, 2.011072, 15.770709], [6.853466, 5.007997, 16.673518], [5.268547, 3.028563, 17.701233], [3.689033, 1.011298, 0.022221], [6.859496, 4.024244, 1.016227], [5.277382, 2.017605, 2.015944], [5.277192, 5.026131, 3.051573], [6.783472, 3.023102, 3.966808], [4.307682, 2.011072, 13.304404], [5.819313, 0.006127, 12.407808], [5.817842, 3.028563, 11.373881], [4.229578, 1.010026, 10.370039], [2.641636, 9.036049, 9.400647], [5.809006, 2.017605, 8.383963], [4.214892, 0.022699, 7.362618], [4.302917, 3.023102, 6.433099], [5.543194, 0.975153, 5.199954], [7.128748, 9.044225, 14.537621], [8.364883, 7.01391, 15.77085], [8.435248, 0.003051, 16.669101], [6.855017, 8.037757, 17.692054], [5.281901, 6.009543, 0.021757], [8.444753, 9.036049, 0.99926], [6.871105, 7.009893, 2.005638], [6.871497, 0.022699, 3.03729], [8.3622, 8.045441, 3.948658], [5.888369, 7.015809, 13.306025], [7.403826, 5.008432, 12.403145], [7.398558, 8.038795, 11.39384], [5.804488, 6.009543, 10.37815], [4.226893, 4.024244, 9.38368], [7.347293, 6.987939, 8.451646], [5.809197, 5.026131, 7.348335], [5.844926, 8.039533, 6.455098], [7.110801, 6.023166, 5.206986], [8.714396, 4.045842, 14.536706], [0.43702, 2.013168, 15.765442], [0.512083, 5.008901, 16.679147], [8.435613, 3.028565, 17.705855], [6.856811, 1.010026, 0.029869], [0.518362, 4.027242, 1.019845], [8.439392, 2.015964, 2.019416], [8.443893, 5.038716, 3.071727], [0.444337, 3.01069, 3.965533], [7.479101, 2.011412, 13.309413], [8.988683, 0.00518, 12.412382], [8.988652, 3.028453, 11.372805], [7.397356, 1.011298, 10.377687], [5.800487, 9.040761, 9.410844], [8.977182, 2.013963, 8.38527], [7.360093, 0.040366, 7.386274], [7.46814, 3.04219, 6.443303], [8.685902, 0.978871, 5.214667], [0.789994, 9.042653, 14.537557], [2.024105, 7.012958, 15.767295], [2.097706, 0.00518, 16.662732], [0.514854, 8.037236, 17.692996], [8.439343, 6.013747, 0.03399], [2.114834, 9.035572, 0.976192], [0.530682, 7.014613, 2.00078], [0.532094, 0.038316, 2.947139], [2.251918, 7.978531, 3.790574], [9.062284, 7.012958, 13.307818], [1.067906, 5.008901, 12.395966], [1.065135, 8.037236, 11.382118], [8.986324, 6.008994, 10.376509], [7.398524, 4.022765, 9.392451], [1.049306, 7.014613, 8.399128], [8.996232, 5.031998, 7.338202], [8.83447, 7.978531, 6.609333], [0.789994, 6.143716, 5.199954], [0.789994, 9.026961, 5.199954]]}}, {"cell": "Σ5(310) tilt boundary with one Co", "site": "in place of one W, 0.2 Å from site 1, with like sites only 2.57 Å apart, 12 neighbours at 2.51–3.31 Å and the next at 3.68, +1.6 µB", "energy_from_the_grain_eV": -0.636, "dft_version": "0.2.0", "k_mesh": [4, 3, 2], "energy_eV": -1117613.5574957554, "stress_GPa": [[5.9469, -0.0255, -0.392], [-0.0255, 4.1049, -0.1708], [-0.392, -0.1708, 1.3823]], "total_site_moment_bohr_magnetons": 1.9, "start_made_by": "relaxation in the learned potential PET-OMat", "start_angstrom": {"symbols": ["W", "W", "W", "W", "W", "W", "W", "W", "W", "W", "W", "W", "W", "W", "W", "W", "W", "W", "W", "W", "W", "W", "W", "W", "W", "W", "W", "W", "W", "W", "W", "W", "W", "W", "W", "W", "W", "W", "W", "W", "W", "W", "W", "W", "W", "W", "W", "W", "W", "W", "W", "W", "W", "W", "W", "W", "W", "W", "W", "W", "W", "W", "W", "W", "W", "W", "W", "W", "W", "W", "W", "W", "W", "W", "W", "W", "W", "W", "W", "W", "W", "W", "W", "W", "W", "W", "W", "W", "W", "W", "W", "Co", "W", "W", "W", "W", "W", "W", "W", "W", "W", "W", "W", "W", "W", "W", "W", "W"], "cell": [[9.5064, 0.0, 0.0], [0.0, 10.020625, 0.0], [0.0, 0.0, 18.675206]], "positions": [[2.369775, 4.02225, 14.56287], [3.619371, 1.999407, 15.775865], [3.696914, 5.010072, 16.660524], [2.100842, 3.034188, 17.693843], [0.5167, 1.006554, 0.027986], [3.684873, 4.027877, 1.00563], [2.096728, 2.008125, 2.016695], [2.094694, 5.033536, 3.036668], [3.609845, 3.025381, 3.959054], [1.127811, 1.999931, 13.302573], [2.639749, -0.014694, 12.410365], [2.645703, 3.023214, 11.37247], [1.065593, 0.996074, 10.365581], [8.98972, 9.028358, 9.3873], [2.65015, 1.999616, 8.377619], [1.070987, 0.013798, 7.349363], [1.136794, 3.020395, 6.433901], [2.375422, 0.990625, 5.198404], [3.953236, 9.073631, 14.546349], [5.189307, 7.030747, 15.774426], [5.272593, -0.001146, 16.686716], [3.690913, 8.033842, 17.701779], [2.10681, 6.030931, 0.003895], [5.270953, 9.036977, 1.017467], [3.68314, 7.016178, 2.016448], [3.676962, 0.019664, 3.046114], [5.194073, 8.03255, 3.962017], [2.643122, 6.990472, 13.481797], [4.202854, 5.027919, 12.422941], [4.204668, 8.022734, 11.409904], [2.643272, 6.018418, 10.393428], [1.064494, 4.020743, 9.385611], [4.230886, 7.013331, 8.384165], [2.652683, 5.027353, 7.356086], [2.721385, 8.028709, 6.435739], [3.958805, 5.997518, 5.198615], [5.537336, 4.040746, 14.541702], [6.78842, 2.008396, 15.772107], [6.867109, 5.023521, 16.665144], [5.275164, 3.027916, 17.704578], [3.680794, 1.00672, 0.032104], [6.856471, 4.030457, 1.005763], [5.265846, 2.00749, 2.021328], [5.263122, 5.031908, 3.044364], [6.78152, 3.026286, 3.957631], [4.294985, 2.004362, 13.306159], [5.812686, -0.001854, 12.395594], [5.809971, 3.024646, 11.369834], [4.230946, 0.997568, 10.36688], [2.649296, 9.025175, 9.395781], [5.817734, 2.000707, 8.376083], [4.237012, 0.014652, 7.350499], [4.303021, 3.021059, 6.435605], [5.544198, 0.99273, 5.199309], [7.117711, 9.049331, 14.539], [8.407441, 7.029349, 15.76023], [8.444172, -0.001177, 16.67542], [6.863438, 8.036535, 17.69934], [5.269774, 6.019438, 0.027157], [8.437684, 9.037472, 1.012153], [6.854444, 7.016051, 2.014293], [6.847235, 0.019661, 3.046182], [8.364795, 8.033594, 3.959362], [5.869416, 7.01472, 13.305662], [7.385567, 5.004135, 12.390414], [7.387907, 8.035646, 11.360149], [5.807124, 6.014565, 10.367612], [4.230678, 4.023214, 9.38993], [7.400675, 7.011534, 8.374825], [5.819844, 5.026588, 7.349402], [5.887637, 8.03017, 6.436322], [7.128686, 6.000051, 5.19646], [8.714375, 4.051105, 14.540394], [0.446849, 2.002973, 15.769789], [0.565472, 5.05495, 16.631448], [8.444764, 3.036027, 17.696347], [6.854922, 1.008151, 0.033855], [0.517917, 4.032696, 0.997885], [8.436673, 2.008421, 2.018101], [8.43487, 5.033186, 3.041245], [0.443851, 3.026318, 3.956412], [7.467357, 2.002781, 13.301423], [8.987234, -0.009041, 12.405017], [8.983361, 3.01935, 11.366631], [7.401103, 1.000737, 10.359756], [5.811593, 9.029339, 9.3873], [8.988657, 1.99995, 8.374513], [7.406728, 0.014164, 7.346673], [7.472097, 3.020718, 6.434193], [8.71421, 0.992495, 5.197437], [0.798214, 8.994995, 14.539886], [2.144403, 7.021562, 15.881318], [2.105826, -0.034319, 16.654762], [0.537146, 8.034953, 17.676124], [8.449832, 6.021672, 0.017184], [2.098222, 9.03419, 1.003111], [0.516313, 7.018797, 2.009371], [0.510408, 0.020177, 3.043561], [2.025395, 8.032129, 3.958092], [9.006677, 7.008672, 13.273458], [1.051641, 5.010583, 12.406512], [1.065781, 8.020338, 11.387371], [8.982405, 6.010264, 10.35717], [7.399641, 4.02154, 9.382263], [1.066058, 7.010727, 8.378436], [8.990659, 5.025458, 7.346156], [9.059588, 8.02964, 6.434536], [0.791955, 5.998116, 5.195724]]}, "relaxed_by_dft_angstrom": {"symbols": ["W", "W", "W", "W", "W", "W", "W", "W", "W", "W", "W", "W", "W", "W", "W", "W", "W", "W", "W", "W", "W", "W", "W", "W", "W", "W", "W", "W", "W", "W", "W", "W", "W", "W", "W", "W", "W", "W", "W", "W", "W", "W", "W", "W", "W", "W", "W", "W", "W", "W", "W", "W", "W", "W", "W", "W", "W", "W", "W", "W", "W", "W", "W", "W", "W", "W", "W", "W", "W", "W", "W", "W", "W", "W", "W", "W", "W", "W", "W", "W", "W", "W", "W", "W", "W", "W", "W", "W", "W", "W", "W", "Co", "W", "W", "W", "W", "W", "W", "W", "W", "W", "W", "W", "W", "W", "W", "W", "W"], "cell": [[9.5064, 0.0, 0.0], [0.0, 10.020625, 0.0], [0.0, 0.0, 18.675206]], "positions": [[2.360598, 4.033517, 14.558938], [3.608878, 2.009501, 15.772702], [3.681571, 5.024203, 16.663791], [2.086604, 3.036603, 17.690501], [0.504931, 1.011969, 0.029887], [3.671971, 4.032387, 1.007101], [2.084489, 2.010984, 2.017345], [2.086456, 5.037336, 3.030536], [3.597374, 3.026804, 3.961532], [1.141812, 1.999172, 13.301954], [2.648552, -0.017487, 12.410054], [2.658481, 3.015654, 11.372431], [1.075359, 0.992525, 10.365024], [8.999464, 9.025309, 9.388897], [2.661287, 1.995725, 8.377157], [1.078608, 0.012469, 7.349253], [1.147484, 3.018034, 6.433038], [2.373612, 0.988123, 5.198506], [3.955087, 9.062218, 14.539031], [5.18679, 7.036238, 15.782205], [5.259515, 0.00364, 16.689412], [3.680495, 8.046914, 17.710095], [2.094611, 6.035517, 0.002828], [5.258966, 9.040626, 1.020861], [3.672854, 7.017942, 2.021026], [3.667816, 0.023858, 3.046015], [5.17822, 8.034116, 3.969313], [2.65194, 6.978713, 13.423067], [4.215415, 5.016948, 12.420101], [4.220272, 8.017325, 11.40594], [2.65486, 6.008181, 10.383271], [1.076285, 4.015181, 9.382418], [4.243558, 7.010817, 8.38418], [2.661511, 5.023947, 7.353785], [2.729418, 8.027341, 6.436804], [3.957679, 5.995581, 5.196793], [5.532558, 4.037078, 14.544155], [6.774533, 2.007555, 15.770228], [6.855129, 5.024512, 16.668718], [5.261296, 3.034362, 17.702965], [3.669221, 1.013979, 0.032623], [6.845322, 4.032953, 1.006907], [5.255231, 2.010728, 2.023894], [5.255867, 5.032605, 3.047181], [6.773039, 3.025804, 3.957658], [4.311695, 2.002652, 13.308827], [5.824654, -0.007403, 12.394032], [5.823926, 3.019601, 11.369769], [4.242282, 0.994281, 10.364876], [2.659272, 9.023266, 9.393676], [5.829342, 1.99692, 8.374511], [4.246377, 0.012419, 7.349796], [4.312979, 3.019011, 6.434085], [5.544545, 0.991544, 5.200364], [7.11772, 9.057128, 14.53572], [8.368348, 7.032956, 15.765198], [8.433309, 0.000205, 16.677819], [6.851628, 8.042432, 17.704731], [5.259021, 6.021863, 0.032566], [8.426177, 9.042072, 1.01597], [6.8431, 7.0185, 2.019961], [6.839546, 0.024379, 3.047891], [8.353891, 8.035366, 3.964246], [5.888451, 7.007188, 13.309309], [7.39749, 4.999343, 12.391948], [7.4029, 8.030018, 11.369001], [5.819634, 6.010761, 10.368673], [4.243032, 4.020314, 9.388129], [7.41181, 7.00904, 8.375371], [5.82815, 5.024409, 7.349038], [5.897674, 8.027444, 6.438085], [7.126221, 5.996933, 5.195001], [8.709816, 4.044729, 14.54305], [0.434997, 2.004149, 15.767973], [0.564331, 5.072033, 16.620097], [8.432749, 3.03727, 17.692928], [6.844261, 1.012859, 0.033713], [0.506722, 4.038862, 0.995302], [8.425904, 2.011626, 2.018564], [8.42541, 5.034116, 3.042093], [0.434185, 3.027515, 3.958683], [7.481747, 1.999783, 13.303263], [9.002721, -0.01374, 12.412449], [8.994019, 3.013436, 11.367267], [7.411405, 0.995386, 10.359825], [5.825007, 9.026234, 9.386841], [8.998918, 1.99609, 8.374315], [7.416101, 0.013628, 7.345801], [7.481785, 3.022446, 6.433829], [8.709761, 0.991653, 5.194735], [0.814768, 8.974095, 14.535833], [2.148604, 7.057126, 15.876937], [2.093889, -0.017886, 16.661723], [0.519274, 8.040751, 17.680648], [8.438117, 6.023503, 0.018707], [2.085858, 9.039273, 1.007389], [0.505422, 7.020022, 2.014391], [0.501043, 0.022881, 3.043561], [2.013099, 8.03422, 3.964228], [9.032874, 6.997111, 13.293396], [1.057342, 4.997599, 12.394582], [1.074883, 8.017152, 11.382618], [8.992301, 6.005425, 10.358117], [7.410572, 4.017993, 9.381593], [1.07667, 7.006239, 8.377027], [8.999055, 5.024116, 7.345978], [9.070094, 8.028002, 6.434602], [0.791984, 5.996607, 5.197269]]}}, {"cell": "clean Σ5(210) tilt boundary", "k_mesh": [4, 5, 2], "energy_eV": -873348.3189772194, "stress_GPa": [[3.3706, -0.0, -0.0], [-0.0, 5.5311, -0.2072], [-0.0, -0.2072, -0.4242]], "total_site_moment_bohr_magnetons": 0.0, "start_made_by": "relaxation in the learned potential PET-OMat", "start_angstrom": {"symbols": ["W", "W", "W", "W", "W", "W", "W", "W", "W", "W", "W", "W", "W", "W", "W", "W", "W", "W", "W", "W", "W", "W", "W", "W", "W", "W", "W", "W", "W", "W", "W", "W", "W", "W", "W", "W", "W", "W", "W", "W", "W", "W", "W", "W", "W", "W", "W", "W", "W", "W", "W", "W", "W", "W", "W", "W", "W", "W", "W", "W", "W", "W", "W", "W", "W", "W", "W", "W", "W", "W", "W", "W", "W", "W", "W", "W", "W", "W", "W", "W", "W", "W", "W", "W"], "cell": [[9.5064, 0.0, 0.0], [0.0, 7.085652, -0.0], [0.0, 3.306638, 20.520443]], "positions": [[3.970209, 3.600212, 15.519647], [0.779628, 8.123897, 16.835357], [2.358479, 5.814654, 17.08991], [0.761426, 3.705088, 18.057112], [2.355851, 8.637612, 18.879548], [0.770476, 6.485884, 19.421484], [2.352271, 4.395196, 20.117152], [0.767871, 5.997324, 0.43363], [2.354876, 3.906635, 1.129298], [0.771451, 1.754907, 1.671234], [2.345826, 6.687431, 2.49367], [0.774079, 4.577866, 3.460872], [2.364028, 2.268622, 3.715425], [8.723409, 6.792307, 5.031135], [2.373225, 8.440734, 14.781387], [0.788469, 6.260238, 14.281491], [2.377151, 4.167662, 13.43645], [0.790632, 9.103131, 12.713477], [2.374877, 6.957608, 12.073892], [0.790309, 4.85036, 11.343354], [2.374733, 2.725587, 10.60598], [0.790333, 7.666932, 9.944802], [2.374709, 5.542159, 9.207428], [0.790477, 3.434911, 8.47689], [2.375032, 1.289388, 7.837305], [0.792751, 6.224857, 7.114332], [2.372869, 4.132281, 6.269291], [0.788825, 1.951785, 5.769395], [7.139009, 3.600212, 15.519647], [3.948428, 8.123897, 16.835357], [5.527279, 5.814654, 17.08991], [3.930226, 3.705088, 18.057112], [5.524651, 8.637612, 18.879548], [3.939276, 6.485884, 19.421484], [5.521071, 4.395196, 20.117152], [3.936671, 5.997324, 0.43363], [5.523676, 3.906635, 1.129298], [3.940251, 1.754907, 1.671234], [5.514626, 6.687431, 2.49367], [3.942879, 4.577866, 3.460872], [5.532828, 2.268622, 3.715425], [2.385809, 6.792307, 5.031135], [5.542025, 8.440734, 14.781387], [3.957269, 6.260238, 14.281491], [5.545951, 4.167662, 13.43645], [3.959432, 9.103131, 12.713477], [5.543677, 6.957608, 12.073892], [3.959109, 4.85036, 11.343354], [5.543533, 2.725587, 10.60598], [3.959133, 7.666932, 9.944802], [5.543509, 5.542159, 9.207428], [3.959277, 3.434911, 8.47689], [5.543832, 1.289388, 7.837305], [3.961551, 6.224857, 7.114332], [5.541669, 4.132281, 6.269291], [3.957625, 1.951785, 5.769395], [0.801409, 3.600212, 15.519647], [7.117228, 8.123897, 16.835357], [8.696079, 5.814654, 17.08991], [7.099026, 3.705088, 18.057112], [8.693451, 8.637612, 18.879548], [7.108076, 6.485884, 19.421484], [8.689871, 4.395196, 20.117152], [7.105471, 5.997324, 0.43363], [8.692476, 3.906635, 1.129298], [7.109051, 1.754907, 1.671234], [8.683426, 6.687431, 2.49367], [7.111679, 4.577866, 3.460872], [8.701628, 2.268622, 3.715425], [5.554609, 6.792307, 5.031135], [8.710825, 8.440734, 14.781387], [7.126069, 6.260238, 14.281491], [8.714751, 4.167662, 13.43645], [7.128232, 9.103131, 12.713477], [8.712477, 6.957608, 12.073892], [7.127909, 4.85036, 11.343354], [8.712333, 2.725587, 10.60598], [7.127933, 7.666932, 9.944802], [8.712309, 5.542159, 9.207428], [7.128077, 3.434911, 8.47689], [8.712632, 1.289388, 7.837305], [7.130351, 6.224857, 7.114332], [8.710469, 4.132281, 6.269291], [7.126425, 1.951785, 5.769395]]}, "relaxed_by_dft_angstrom": {"symbols": ["W", "W", "W", "W", "W", "W", "W", "W", "W", "W", "W", "W", "W", "W", "W", "W", "W", "W", "W", "W", "W", "W", "W", "W", "W", "W", "W", "W", "W", "W", "W", "W", "W", "W", "W", "W", "W", "W", "W", "W", "W", "W", "W", "W", "W", "W", "W", "W", "W", "W", "W", "W", "W", "W", "W", "W", "W", "W", "W", "W", "W", "W", "W", "W", "W", "W", "W", "W", "W", "W", "W", "W", "W", "W", "W", "W", "W", "W", "W", "W", "W", "W", "W", "W"], "cell": [[9.5064, 0.0, 0.0], [0.0, 7.085652, 0.0], [0.0, 3.306638, 20.520443]], "positions": [[3.996915, 3.588903, 15.539296], [0.775267, 8.171619, 16.817255], [2.34788, 5.810677, 17.122332], [0.736823, 3.701571, 18.064305], [2.341086, 8.6205, 18.886133], [0.757346, 6.487982, 19.422564], [2.335511, 4.38627, 20.125752], [0.751111, 6.006249, 0.42503], [2.341746, 3.904537, 1.128218], [0.756686, 1.772019, 1.664649], [2.321223, 6.690948, 2.486477], [0.76348, 4.581842, 3.42845], [2.359667, 2.2209, 3.733527], [8.750115, 6.803617, 5.011486], [2.380183, 8.383916, 14.762069], [0.794782, 6.221426, 14.262288], [2.389247, 4.145923, 13.441897], [0.799712, 9.100869, 12.711982], [2.382005, 6.95183, 12.055969], [0.797826, 4.84338, 11.342468], [2.383155, 2.723658, 10.603787], [0.798755, 7.668861, 9.946995], [2.382226, 5.549139, 9.208314], [0.797605, 3.440689, 8.494813], [2.384112, 1.29165, 7.8388], [0.804847, 6.246596, 7.108885], [2.379182, 4.171093, 6.288494], [0.795783, 2.008603, 5.788713], [7.165715, 3.588903, 15.539296], [3.944067, 8.171619, 16.817255], [5.51668, 5.810677, 17.122332], [3.905623, 3.701571, 18.064305], [5.509886, 8.6205, 18.886133], [3.926146, 6.487982, 19.422564], [5.504311, 4.38627, 20.125752], [3.919911, 6.006249, 0.42503], [5.510546, 3.904537, 1.128218], [3.925486, 1.772019, 1.664649], [5.490023, 6.690948, 2.486477], [3.93228, 4.581842, 3.42845], [5.528467, 2.2209, 3.733527], [2.412515, 6.803617, 5.011486], [5.548983, 8.383916, 14.762069], [3.963582, 6.221426, 14.262288], [5.558047, 4.145923, 13.441897], [3.968512, 9.100869, 12.711982], [5.550805, 6.95183, 12.055969], [3.966626, 4.84338, 11.342468], [5.551955, 2.723658, 10.603787], [3.967555, 7.668861, 9.946995], [5.551026, 5.549139, 9.208314], [3.966405, 3.440689, 8.494813], [5.552912, 1.29165, 7.8388], [3.973647, 6.246596, 7.108885], [5.547982, 4.171093, 6.288494], [3.964583, 2.008603, 5.788713], [0.828115, 3.588903, 15.539296], [7.112867, 8.171619, 16.817255], [8.68548, 5.810677, 17.122332], [7.074423, 3.701571, 18.064305], [8.678686, 8.6205, 18.886133], [7.094946, 6.487982, 19.422564], [8.673111, 4.38627, 20.125752], [7.088711, 6.006249, 0.42503], [8.679346, 3.904537, 1.128218], [7.094286, 1.772019, 1.664649], [8.658823, 6.690948, 2.486477], [7.10108, 4.581842, 3.42845], [8.697267, 2.2209, 3.733527], [5.581315, 6.803617, 5.011486], [8.717783, 8.383916, 14.762069], [7.132382, 6.221426, 14.262288], [8.726847, 4.145923, 13.441897], [7.137312, 9.100869, 12.711982], [8.719605, 6.95183, 12.055969], [7.135426, 4.84338, 11.342468], [8.720755, 2.723658, 10.603787], [7.136355, 7.668861, 9.946995], [8.719826, 5.549139, 9.208314], [7.135205, 3.440689, 8.494813], [8.721712, 1.29165, 7.8388], [7.142447, 6.246596, 7.108885], [8.716782, 4.171093, 6.288494], [7.133383, 2.008603, 5.788713]]}}, {"cell": "Σ5(210) tilt boundary with one Co", "site": "interstitial, 10 neighbours at 2.38–3.02 Å and the next at 3.98", "energy_from_the_grain_eV": -1.791, "dft_version": "0.2.0", "k_mesh": [4, 5, 2], "energy_eV": -878480.6244026104, "stress_GPa": [[1.2393, -0.0101, -0.311], [-0.0101, 4.3751, -0.988], [-0.311, -0.988, -2.2391]], "total_site_moment_bohr_magnetons": 0.0, "start_made_by": "relaxation in the learned potential PET-OMat", "start_angstrom": {"symbols": ["W", "W", "W", "W", "W", "W", "W", "W", "W", "W", "W", "W", "W", "W", "W", "W", "W", "W", "W", "W", "W", "W", "W", "W", "W", "W", "W", "W", "W", "W", "W", "W", "W", "W", "W", "W", "W", "W", "W", "W", "W", "W", "W", "W", "W", "W", "W", "W", "W", "W", "W", "W", "W", "W", "W", "W", "W", "W", "W", "W", "W", "W", "W", "W", "W", "W", "W", "W", "W", "W", "W", "W", "W", "W", "W", "W", "W", "W", "W", "W", "W", "W", "W", "W", "Co"], "cell": [[9.5064, 0.0, 0.0], [0.0, 7.085652, 0.0], [0.0, 3.306638, 20.520443]], "positions": [[4.523832, 3.677107, 15.631579], [0.760081, 8.138497, 16.808583], [2.357671, 5.831156, 17.091679], [0.746723, 3.772748, 18.18814], [2.353496, 8.680711, 18.888141], [0.775859, 6.562476, 19.453435], [2.351485, 4.460649, 20.182221], [0.767893, 6.076504, 0.445061], [2.355129, 3.978597, 1.158464], [0.765551, 1.847253, 1.703341], [2.343611, 6.763349, 2.495718], [0.773904, 4.652438, 3.463643], [2.363925, 2.286124, 3.756427], [8.737328, 6.831076, 5.01817], [2.375282, 8.317844, 14.716399], [0.789026, 6.155324, 14.250502], [2.380426, 4.081002, 13.632364], [0.792138, 9.063667, 12.717216], [2.375447, 6.896766, 12.053025], [0.816495, 4.800487, 11.336974], [2.376743, 2.684818, 10.624714], [0.796273, 7.629293, 9.941953], [2.375834, 5.513433, 9.201976], [0.795839, 3.408602, 8.495201], [2.377404, 1.265005, 7.843182], [0.799209, 6.217888, 7.095542], [2.374629, 4.15731, 6.300888], [0.792378, 1.996158, 5.793449], [7.148263, 3.641069, 15.525679], [3.967769, 8.138497, 16.808583], [5.551849, 5.865569, 17.20236], [3.940499, 3.772748, 18.18814], [5.519066, 8.69666, 18.896625], [3.934399, 6.562476, 19.453435], [5.530369, 4.46745, 20.181364], [3.935078, 6.076504, 0.445061], [5.522352, 3.983512, 1.156462], [3.941441, 1.847253, 1.703341], [5.513755, 6.76271, 2.498677], [3.941438, 4.652438, 3.463643], [5.532606, 2.288652, 3.756779], [2.395063, 6.829844, 5.019587], [5.568835, 8.311517, 14.725555], [3.960232, 6.155324, 14.250502], [5.567267, 4.084821, 13.308468], [3.96267, 9.063667, 12.717216], [5.538821, 6.901269, 12.028878], [3.935174, 4.800487, 11.336974], [5.538433, 2.675534, 10.571008], [3.957213, 7.629293, 9.941953], [5.536355, 5.515601, 9.188327], [3.955055, 3.408602, 8.495201], [5.544189, 1.259676, 7.830305], [3.961644, 6.217888, 7.095542], [5.540724, 4.157198, 6.297986], [3.958187, 1.996158, 5.793449], [0.266294, 3.677107, 15.631579], [7.117125, 8.270749, 16.816277], [8.669894, 5.865569, 17.20236], [7.096811, 3.760859, 18.085068], [8.694326, 8.69666, 18.896625], [7.108329, 6.574614, 19.460934], [8.679001, 4.46745, 20.181364], [7.104685, 6.081427, 0.442804], [8.694306, 3.983512, 1.156462], [7.106696, 1.848469, 1.696579], [8.679867, 6.76271, 2.498677], [7.110871, 4.654494, 3.462771], [8.701644, 2.288652, 3.756779], [5.559198, 6.831076, 5.01817], [8.688129, 8.311517, 14.725555], [7.127829, 6.146374, 14.240236], [8.699985, 4.084821, 13.308468], [7.130604, 9.04711, 12.672313], [8.718473, 6.901269, 12.028878], [7.129034, 4.807251, 11.279456], [8.721454, 2.675534, 10.571008], [7.129943, 7.62883, 9.923907], [8.721713, 5.515601, 9.188327], [7.128647, 3.407594, 8.482477], [8.717019, 1.259676, 7.830305], [7.133626, 6.215473, 7.086831], [8.714935, 4.157198, 6.297986], [7.128482, 1.993972, 5.791082], [2.368296, 3.024953, 16.483839]]}, "relaxed_by_dft_angstrom": {"symbols": ["W", "W", "W", "W", "W", "W", "W", "W", "W", "W", "W", "W", "W", "W", "W", "W", "W", "W", "W", "W", "W", "W", "W", "W", "W", "W", "W", "W", "W", "W", "W", "W", "W", "W", "W", "W", "W", "W", "W", "W", "W", "W", "W", "W", "W", "W", "W", "W", "W", "W", "W", "W", "W", "W", "W", "W", "W", "W", "W", "W", "W", "W", "W", "W", "W", "W", "W", "W", "W", "W", "W", "W", "W", "W", "W", "W", "W", "W", "W", "W", "W", "W", "W", "W", "Co"], "cell": [[9.5064, 0.0, 0.0], [0.0, 7.085652, 0.0], [0.0, 3.306638, 20.520443]], "positions": [[4.506764, 3.672312, 15.628178], [0.756675, 8.110825, 16.817289], [2.358244, 5.857385, 17.129745], [0.766714, 3.760451, 18.182913], [2.356104, 8.681467, 18.881132], [0.77593, 6.56145, 19.467851], [2.352989, 4.464787, 20.165737], [0.76408, 6.072032, 0.443314], [2.352423, 3.970061, 1.148146], [0.761046, 1.832926, 1.701554], [2.325999, 6.748225, 2.493627], [0.772638, 4.628884, 3.45498], [2.365141, 2.273506, 3.751406], [8.741407, 6.829664, 5.02421], [2.368528, 8.338548, 14.748224], [0.785658, 6.156358, 14.262709], [2.372038, 4.089318, 13.621315], [0.786945, 9.062772, 12.721629], [2.375203, 6.903156, 12.069552], [0.814704, 4.809265, 11.334035], [2.377458, 2.694188, 10.627719], [0.797809, 7.639589, 9.943744], [2.378674, 5.524943, 9.209674], [0.800337, 3.418498, 8.491367], [2.383926, 1.276973, 7.845226], [0.808665, 6.228548, 7.098293], [2.38135, 4.163147, 6.294183], [0.800371, 1.997551, 5.795294], [7.120788, 3.649491, 15.486117], [3.967512, 8.109445, 16.817672], [5.551835, 5.862756, 17.198641], [3.947455, 3.761691, 18.183757], [5.519428, 8.695515, 18.889997], [3.933574, 6.561375, 19.468624], [5.530335, 4.459248, 20.176043], [3.933021, 6.071886, 0.444169], [5.520413, 3.974768, 1.151842], [3.938829, 1.832262, 1.702851], [5.495772, 6.741772, 2.514068], [3.939746, 4.62847, 3.455042], [5.534509, 2.26999, 3.750857], [2.421859, 6.829258, 5.015975], [5.562324, 8.344561, 14.732852], [3.956251, 6.155263, 14.263968], [5.547357, 4.09714, 13.297108], [3.958793, 9.062918, 12.721951], [5.538639, 6.912627, 12.033679], [3.9386, 4.809672, 11.333753], [5.539895, 2.682024, 10.571741], [3.959799, 7.639892, 9.94421], [5.538862, 5.524852, 9.19303], [3.959856, 3.418939, 8.491731], [5.549526, 1.269376, 7.832858], [3.971693, 6.229511, 7.101242], [5.546494, 4.160745, 6.297128], [3.966765, 1.999282, 5.795513], [0.226258, 3.679735, 15.626979], [7.115889, 8.243431, 16.813606], [8.671547, 5.862762, 17.198883], [7.107559, 3.743746, 18.059992], [8.698964, 8.695993, 18.890332], [7.108073, 6.564554, 19.453275], [8.680581, 4.459268, 20.174045], [7.101472, 6.074092, 0.440103], [8.690847, 3.975026, 1.151508], [7.104057, 1.83382, 1.690098], [8.665299, 6.742786, 2.512098], [7.109796, 4.629478, 3.447961], [8.704862, 2.271197, 3.751262], [5.590835, 6.827456, 5.024639], [8.681225, 8.346891, 14.733263], [7.124963, 6.151693, 14.262383], [8.70308, 4.096792, 13.295486], [7.125829, 9.049108, 12.674115], [8.717871, 6.91277, 12.033716], [7.12936, 4.814361, 11.28781], [8.721829, 2.681981, 10.57156], [7.132257, 7.635043, 9.924771], [8.725582, 5.52466, 9.193184], [7.13355, 3.418996, 8.481824], [8.724825, 1.268909, 7.832723], [7.14358, 6.224843, 7.098311], [8.722341, 4.159944, 6.297898], [7.136238, 2.001654, 5.796164], [2.363253, 3.036672, 16.448754]]}}, {"cell": "Σ5(210) tilt boundary with one Co", "site": "in place of one W, 0.3 Å from site 2, 12 neighbours at 2.48–3.23 Å and the next at 4.19, +1.3 µB", "energy_from_the_grain_eV": -1.469, "dft_version": "0.2.0", "k_mesh": [4, 5, 2], "energy_eV": -868082.9843757049, "stress_GPa": [[4.7356, 0.0052, -0.3313], [0.0052, 6.0269, 0.3763], [-0.3313, 0.3763, 1.8809]], "total_site_moment_bohr_magnetons": 1.22, "start_made_by": "relaxation in the learned potential PET-OMat", "start_angstrom": {"symbols": ["W", "W", "W", "W", "W", "W", "W", "W", "W", "W", "W", "W", "W", "W", "W", "W", "W", "W", "W", "W", "W", "W", "W", "W", "W", "W", "W", "W", "W", "W", "W", "W", "W", "W", "W", "W", "W", "W", "W", "W", "W", "W", "W", "W", "W", "W", "W", "W", "W", "W", "W", "W", "W", "W", "W", "W", "W", "W", "W", "W", "W", "W", "W", "W", "W", "W", "W", "W", "Co", "W", "W", "W", "W", "W", "W", "W", "W", "W", "W", "W", "W", "W", "W", "W"], "cell": [[9.5064, 0.0, 0.0], [0.0, 7.085652, 0.0], [0.0, 3.306638, 20.520443]], "positions": [[4.033282, 3.587856, 15.549884], [0.764936, 8.176728, 16.835428], [2.326397, 5.816491, 17.141121], [0.692615, 3.716255, 18.094338], [2.313817, 8.635101, 18.906611], [0.725209, 6.504374, 19.472254], [2.296788, 4.407265, 20.157091], [0.711332, 6.029332, 0.468583], [2.299842, 3.927687, 1.157348], [0.70524, 1.809959, 1.755166], [2.272165, 6.740375, 2.490073], [0.733841, 4.629992, 3.578687], [2.378021, 2.29944, 3.73855], [8.80394, 6.861843, 5.020203], [2.390466, 8.36525, 14.765822], [0.807562, 6.205606, 14.261536], [2.409682, 4.124082, 13.442388], [0.816796, 9.077535, 12.70682], [2.3995, 6.927577, 12.047587], [0.815951, 4.816145, 11.330718], [2.403116, 2.69337, 10.594108], [0.817258, 7.639342, 9.923496], [2.402857, 5.518813, 9.192074], [0.817536, 3.404591, 8.467076], [2.40177, 1.258988, 7.819361], [0.827976, 6.211572, 7.065829], [2.388662, 4.133595, 6.285306], [0.791423, 1.997974, 5.718011], [7.195316, 3.586459, 15.556073], [3.937451, 8.182405, 16.83145], [5.499151, 5.816388, 17.139068], [3.866369, 3.716165, 18.081274], [5.490222, 8.636018, 18.904752], [3.898488, 6.502772, 19.442637], [5.479159, 4.407795, 20.15071], [3.885888, 6.024852, 0.437333], [5.494852, 3.929076, 1.149275], [3.899539, 1.799504, 1.678294], [5.442992, 6.741108, 2.478444], [3.916301, 4.643011, 3.42744], [5.501816, 2.300657, 3.735065], [2.450532, 6.822977, 5.007788], [5.561761, 8.365002, 14.765771], [3.976975, 6.205538, 14.263851], [5.580599, 4.124123, 13.44071], [3.98661, 9.076865, 12.707749], [5.570483, 6.927671, 12.047048], [3.986036, 4.817046, 11.332083], [5.573789, 2.693348, 10.592736], [3.989803, 7.637463, 9.927785], [5.574985, 5.518896, 9.190601], [3.988953, 3.404522, 8.483708], [5.584849, 1.259318, 7.814343], [4.003459, 6.205784, 7.081154], [5.5844, 4.131169, 6.281237], [3.982783, 1.979054, 5.778668], [0.868118, 3.58601, 15.559626], [7.110372, 8.178794, 16.834807], [8.666427, 5.815072, 17.152318], [7.046722, 3.716995, 18.090148], [8.656077, 8.63122, 18.922322], [7.074684, 6.504441, 19.467149], [8.643855, 4.419121, 20.187261], [7.063827, 6.029703, 0.462879], [8.653225, 3.933786, 1.231739], [7.086671, 1.813873, 1.738308], [8.601961, 6.758101, 2.50731], [7.100743, 4.630652, 3.532437], [8.689431, 2.347397, 3.728546], [5.635574, 6.823615, 4.998611], [8.729345, 8.367473, 14.765255], [7.146853, 6.20591, 14.261349], [8.748601, 4.125392, 13.446719], [7.156272, 9.077491, 12.706425], [8.737995, 6.927337, 12.044908], [7.156231, 4.81609, 11.329727], [8.741156, 2.694403, 10.589683], [7.160456, 7.639379, 9.922284], [8.741512, 5.51933, 9.180819], [7.15937, 3.404014, 8.463809], [8.744363, 1.276459, 7.791712], [7.176187, 6.212349, 7.063275], [8.735837, 4.133841, 6.221445], [7.182112, 1.991108, 5.701314]]}, "relaxed_by_dft_angstrom": {"symbols": ["W", "W", "W", "W", "W", "W", "W", "W", "W", "W", "W", "W", "W", "W", "W", "W", "W", "W", "W", "W", "W", "W", "W", "W", "W", "W", "W", "W", "W", "W", "W", "W", "W", "W", "W", "W", "W", "W", "W", "W", "W", "W", "W", "W", "W", "W", "W", "W", "W", "W", "W", "W", "W", "W", "W", "W", "W", "W", "W", "W", "W", "W", "W", "W", "W", "W", "W", "W", "Co", "W", "W", "W", "W", "W", "W", "W", "W", "W", "W", "W", "W", "W", "W", "W"], "cell": [[9.5064, 0.0, 0.0], [0.0, 7.085652, 0.0], [0.0, 3.306638, 20.520443]], "positions": [[4.190815, 3.579715, 15.578606], [0.717272, 8.175263, 16.825298], [2.251886, 5.863318, 17.152932], [0.531171, 3.749597, 18.096347], [2.198303, 8.682852, 18.894264], [0.610865, 6.551468, 19.483463], [2.164419, 4.45518, 20.159335], [0.576524, 6.07253, 0.472908], [2.1875, 3.96901, 1.157468], [0.590109, 1.858302, 1.780275], [2.083742, 6.774477, 2.506327], [0.737711, 4.678039, 3.958502], [2.362005, 2.325944, 3.725622], [8.937162, 6.859155, 4.986834], [2.429556, 8.347052, 14.749253], [0.847893, 6.166811, 14.264047], [2.495045, 4.090899, 13.430762], [0.88434, 9.047735, 12.699571], [2.463748, 6.894506, 12.04369], [0.881847, 4.785343, 11.325216], [2.475063, 2.660488, 10.58893], [0.886793, 7.604794, 9.9171], [2.473011, 5.484418, 9.187389], [0.88834, 3.37103, 8.467534], [2.474244, 1.22555, 7.813542], [0.907934, 6.167242, 7.048861], [2.451041, 4.091376, 6.289265], [0.856642, 1.936752, 5.730297], [7.372822, 3.586386, 15.583883], [3.886155, 8.177399, 16.823446], [5.424479, 5.859949, 17.141768], [3.697381, 3.75054, 18.074007], [5.371355, 8.685464, 18.887696], [3.781971, 6.546221, 19.443334], [5.351796, 4.455272, 20.142251], [3.749373, 6.069182, 0.433286], [5.383421, 3.980886, 1.139345], [3.79053, 1.840087, 1.668044], [5.272986, 6.789009, 2.471855], [3.86116, 4.672998, 3.404157], [5.456135, 2.340403, 3.724373], [2.623168, 6.812635, 4.981553], [5.60202, 8.349556, 14.753668], [4.018682, 6.174661, 14.259883], [5.666502, 4.092735, 13.43104], [4.054616, 9.050429, 12.700236], [5.632871, 6.896368, 12.044642], [4.050937, 4.788762, 11.327987], [5.645498, 2.661652, 10.585406], [4.061373, 7.604964, 9.921677], [5.643822, 5.488352, 9.187521], [4.06029, 3.375932, 8.480054], [5.663666, 1.230129, 7.800407], [4.088581, 6.170094, 7.075378], [5.644454, 4.091751, 6.285328], [4.039282, 1.93153, 5.782049], [1.032776, 3.586919, 15.59175], [7.063348, 8.178628, 16.826501], [8.593819, 5.868011, 17.162097], [6.879067, 3.750854, 18.084438], [8.541772, 8.681121, 18.910726], [6.957413, 6.548781, 19.468721], [8.518993, 4.465737, 20.17422], [6.927343, 6.067502, 0.454494], [8.548284, 3.991076, 1.213759], [6.977228, 1.864595, 1.732537], [8.40911, 6.802562, 2.495052], [7.07375, 4.625531, 3.5189], [8.679743, 2.480873, 3.730137], [5.79038, 6.795117, 4.960237], [8.770178, 8.349936, 14.750293], [7.18869, 6.169541, 14.265651], [8.834681, 4.090863, 13.429459], [7.224579, 9.048772, 12.700628], [8.801379, 6.894044, 12.038309], [7.221807, 4.787046, 11.327006], [8.811255, 2.663396, 10.58454], [7.230453, 7.60661, 9.915517], [8.811377, 5.484094, 9.171407], [7.227789, 3.371011, 8.459651], [8.812641, 1.242398, 7.788167], [7.262198, 6.175334, 7.055932], [8.786767, 4.083157, 6.243399], [7.238389, 1.935784, 5.673259]]}}, {"cell": "Σ5(210) tilt boundary with one Co", "site": "in place of one W, 0.2 Å from site 4, 12 neighbours at 2.46–3.21 Å and the next at 4.11, +1.4 µB", "energy_from_the_grain_eV": -0.999, "dft_version": "0.2.0", "k_mesh": [4, 5, 2], "energy_eV": -868082.5554000232, "stress_GPa": [[4.2253, -0.0296, -0.1612], [-0.0296, 5.8159, 0.3689], [-0.1612, 0.3689, 0.7873]], "total_site_moment_bohr_magnetons": 1.33, "start_made_by": "relaxation in the learned potential PET-OMat", "start_angstrom": {"symbols": ["W", "W", "W", "Co", "W", "W", "W", "W", "W", "W", "W", "W", "W", "W", "W", "W", "W", "W", "W", "W", "W", "W", "W", "W", "W", "W", "W", "W", "W", "W", "W", "W", "W", "W", "W", "W", "W", "W", "W", "W", "W", "W", "W", "W", "W", "W", "W", "W", "W", "W", "W", "W", "W", "W", "W", "W", "W", "W", "W", "W", "W", "W", "W", "W", "W", "W", "W", "W", "W", "W", "W", "W", "W", "W", "W", "W", "W", "W", "W", "W", "W", "W", "W", "W"], "cell": [[9.5064, 0.0, 0.0], [0.0, 7.085652, 0.0], [0.0, 3.306638, 20.520443]], "positions": [[4.028241, 3.574785, 15.558533], [0.780647, 8.051244, 16.841455], [2.366457, 5.694532, 16.616353], [0.760333, 3.554268, 18.200466], [2.341582, 8.570997, 18.887125], [0.771851, 6.392755, 19.369645], [2.332873, 4.331467, 20.107939], [0.768207, 5.955111, 0.419476], [2.3508, 3.852799, 1.107357], [0.770218, 1.730687, 1.655831], [2.344492, 6.656714, 2.481749], [0.774393, 4.559966, 3.418631], [2.363201, 2.20413, 3.734212], [8.733405, 6.808356, 5.014348], [2.372682, 8.456265, 14.804926], [0.791351, 6.280597, 14.268206], [2.370095, 4.214428, 13.538638], [0.794126, 9.174058, 12.769402], [2.375679, 7.018266, 12.077541], [0.792556, 4.899754, 11.391044], [2.374685, 2.784991, 10.639182], [0.793465, 7.728359, 9.971358], [2.374009, 5.598748, 9.234933], [0.792169, 3.488759, 8.51652], [2.377672, 1.336625, 7.858206], [0.797148, 6.288643, 7.127702], [2.375251, 4.204218, 6.298857], [0.792004, 2.038182, 5.802705], [7.101729, 3.574785, 15.558533], [3.934525, 8.080051, 16.837322], [5.527593, 5.719696, 17.202049], [3.887441, 3.629077, 18.090001], [5.523418, 8.575549, 18.881894], [3.93006, 6.414895, 19.409498], [5.521407, 4.330624, 20.126812], [3.935009, 5.952713, 0.419029], [5.525051, 3.859427, 1.1214], [3.93948, 1.729259, 1.665422], [5.513533, 6.655218, 2.486486], [3.942538, 4.557695, 3.425562], [5.533847, 2.204359, 3.736523], [2.396565, 6.808356, 5.014348], [5.545204, 8.425061, 14.792342], [3.958512, 6.285605, 14.257305], [5.550348, 4.21097, 13.461917], [3.95863, 9.162674, 12.738808], [5.545369, 7.016408, 12.066227], [3.953291, 4.898956, 11.372726], [5.546665, 2.782348, 10.629082], [3.96146, 7.724986, 9.965283], [5.545756, 5.59698, 9.230776], [3.959255, 3.487571, 8.514531], [5.547326, 1.336255, 7.856049], [3.964852, 6.289005, 7.129665], [5.544551, 4.204399, 6.297166], [3.959806, 2.038771, 5.802096], [0.811785, 3.565746, 15.781165], [7.13317, 8.080051, 16.837322], [8.688729, 5.694532, 16.616353], [7.139625, 3.629077, 18.090001], [8.705254, 8.570997, 18.887125], [7.120042, 6.414895, 19.409498], [8.709941, 4.331467, 20.107939], [7.107806, 5.952713, 0.419029], [8.699302, 3.852799, 1.107357], [7.107356, 1.729259, 1.665422], [8.682574, 6.656714, 2.481749], [7.112649, 4.557695, 3.425562], [8.704493, 2.20413, 3.734212], [5.564985, 6.808885, 5.018125], [8.717726, 8.456265, 14.804926], [7.13059, 6.285605, 14.257305], [8.730602, 4.214428, 13.538638], [7.136022, 9.162674, 12.738808], [8.71506, 7.018266, 12.077541], [7.138221, 4.898956, 11.372726], [8.718646, 2.784991, 10.639182], [7.131871, 7.724986, 9.965283], [8.717503, 5.598748, 9.234933], [7.131483, 3.487571, 8.514531], [8.716981, 1.336625, 7.858206], [7.135844, 6.289005, 7.129665], [8.713851, 4.204218, 6.298857], [7.130602, 2.038771, 5.802096]]}, "relaxed_by_dft_angstrom": {"symbols": ["W", "W", "W", "Co", "W", "W", "W", "W", "W", "W", "W", "W", "W", "W", "W", "W", "W", "W", "W", "W", "W", "W", "W", "W", "W", "W", "W", "W", "W", "W", "W", "W", "W", "W", "W", "W", "W", "W", "W", "W", "W", "W", "W", "W", "W", "W", "W", "W", "W", "W", "W", "W", "W", "W", "W", "W", "W", "W", "W", "W", "W", "W", "W", "W", "W", "W", "W", "W", "W", "W", "W", "W", "W", "W", "W", "W", "W", "W", "W", "W", "W", "W", "W", "W"], "cell": [[9.5064, 0.0, 0.0], [0.0, 7.085652, 0.0], [0.0, 3.306638, 20.520443]], "positions": [[4.015004, 3.570097, 15.560353], [0.78062, 7.946769, 16.851403], [2.386395, 5.647449, 16.506408], [0.768842, 3.55833, 18.187222], [2.332603, 8.582197, 18.883709], [0.76176, 6.411256, 19.431819], [2.322257, 4.344665, 20.10112], [0.754549, 5.96812, 0.418232], [2.337872, 3.85473, 1.11559], [0.758563, 1.719026, 1.670011], [2.315898, 6.657634, 2.480045], [0.764786, 4.557507, 3.400554], [2.358439, 2.210355, 3.741611], [8.758405, 6.819623, 5.012234], [2.370474, 8.475107, 14.800312], [0.793935, 6.289138, 14.264204], [2.366491, 4.209439, 13.51608], [0.797031, 9.163161, 12.757125], [2.381104, 7.015386, 12.076641], [0.798634, 4.903452, 11.381096], [2.38253, 2.785191, 10.634956], [0.799971, 7.727686, 9.967619], [2.381653, 5.602585, 9.231216], [0.799518, 3.492745, 8.516937], [2.385516, 1.342749, 7.859249], [0.810031, 6.293265, 7.128479], [2.38182, 4.212971, 6.300673], [0.798828, 2.046433, 5.804435], [7.125276, 3.570859, 15.547325], [3.926602, 8.089814, 16.857657], [5.523431, 5.715165, 17.21448], [3.926311, 3.612843, 18.112844], [5.512239, 8.562863, 18.901313], [3.923542, 6.416855, 19.421407], [5.509356, 4.331332, 20.153077], [3.921002, 5.949537, 0.436022], [5.513301, 3.859978, 1.13977], [3.925302, 1.722676, 1.675845], [5.490684, 6.65086, 2.504941], [3.934368, 4.54876, 3.436595], [5.530949, 2.211565, 3.746], [2.431617, 6.817454, 5.012885], [5.547847, 8.451242, 14.80234], [3.958857, 6.309121, 14.264661], [5.551845, 4.216305, 13.472901], [3.9636, 9.158035, 12.7432], [5.550608, 7.011922, 12.075353], [3.963983, 4.902448, 11.372704], [5.551943, 2.784171, 10.634178], [3.969008, 7.727101, 9.967318], [5.552068, 5.600704, 9.226912], [3.967472, 3.493906, 8.513148], [5.555901, 1.343844, 7.859184], [3.977827, 6.295501, 7.134983], [5.551499, 4.21029, 6.295353], [3.96773, 2.046851, 5.803248], [0.798716, 3.513067, 15.731634], [7.132522, 8.079682, 16.858028], [8.689937, 5.651179, 16.518973], [7.062367, 3.605322, 18.103826], [8.701516, 8.585684, 18.876093], [7.107773, 6.413428, 19.414637], [8.697118, 4.345208, 20.089306], [7.096726, 5.949737, 0.431124], [8.686606, 3.855317, 1.110421], [7.100032, 1.721696, 1.672167], [8.665606, 6.657556, 2.478652], [7.103085, 4.549488, 3.431618], [8.700063, 2.211964, 3.739739], [5.589935, 6.823062, 5.029315], [8.723126, 8.47171, 14.803042], [7.135488, 6.308533, 14.263076], [8.736581, 4.209722, 13.509482], [7.137662, 9.155854, 12.740366], [8.721414, 7.015586, 12.076262], [7.138417, 4.902309, 11.372223], [8.722194, 2.784769, 10.634041], [7.137148, 7.72615, 9.966167], [8.723195, 5.602926, 9.230638], [7.137752, 3.493852, 8.513035], [8.726005, 1.342666, 7.85915], [7.149306, 6.295056, 7.132771], [8.720056, 4.213834, 6.301237], [7.137481, 2.04704, 5.802749]]}}], "run_times": ["r²SCAN equation of state in the DFT code (1 atoms): 12 s on 16 vCPUs (Intel Xeon).", "vibrations with the learned potential PET-OMat (128 atoms): 84 s on 16 vCPUs (AMD EPYC).", "search for sites, and vibrations, with the learned potential PET-OMat, 4 runs (84 to 128 atoms): 95 to 146 s each on 16 vCPUs (AMD EPYC, Intel Xeon).", "r²SCAN relaxation, 3 runs (84 to 128 atoms): 60 to 281 s each on 16 vCPUs (AMD EPYC, Intel Xeon).", "r²SCAN relaxation, 9 runs (84 to 128 atoms): 114 to 3,993 s each on 60 vCPUs (AMD EPYC).", "search for the boundary's structure with the learned potential PET-OMat, 3 runs (84 to 108 atoms): 39 to 58 s each on 16 vCPUs (AMD EPYC, Intel Xeon)."]}